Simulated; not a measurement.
{"series": "A free film of polar orthorhombic (Pca2₁) ZrO2 with (100) faces, 6 layers of cations thick, at its crystal's own lattice, with both faces ended alike", "what_changes": "the ending", "about": "These values are gathered from the members' own records, and the series may have further members that aren't given here. A pair of members is compared in the methods that have both. The methods disagree on it if two put it in opposite orders, each by more than any stated margin, and it's otherwise too close to tell if one is within that margin. Signs are counted likewise. A percentage is null where the mean size is within the margin. Agreement between methods doesn't show that they're right.", "quantities": [{"quantity": "the film's gap, in eV", "methods_and_checks": [{"for": ["bare"], "about": "Single points, in VASP unless another code is named, on r²SCAN+rVV10 structures that the learned potential PET-MAD searched, at 0 K with static nuclei. One-shot HSE06 is HSE06's energy and levels on r²SCAN+rVV10's orbitals, without self-consistency. The crystals' ionisation energies in HSE06, one-shot or self-consistent, against 9 from photoemission on oxides and GaN: 7% off on average (our mark is 10%), and 3 are too large in size; the changes between them are 71% off (mark 50%), and 24 of 27 go the right way. This missed our marks. A search with twice the effort, from another seed, found a lower form, by over 0.02 J/m², in 0 of 40 bare films that keep their phase. The largest gain was 0.00 J/m², or 0% of their mean surface energy. The records give the forms so found, but a film with no such start may have missed as much. One-shot gaps are wider than self-consistent ones by 10% in TiO2, 32% in CeO2, and within 5% of them in our other compounds that had both."}, {"for": ["1 × (H2O taken up) on each face", "2 × (H2O taken up) on each face", "3 × (H2O taken up) on each face", "4 × (H2O taken up) on each face", "1 × (HF taken up) on each face", "2 × (HF taken up) on each face", "1 × (HCl taken up) on each face", "2 × (HCl taken up) on each face", "1 × (NH3 taken up) on each face", "2 × (NH3 taken up) on each face", "1 × (O replaced by NH) on each face", "2 × (O replaced by NH) on each face"], "about": "Single points, in VASP unless another code is named, on r²SCAN+rVV10 structures that the learned potential PET-MAD searched, at 0 K with static nuclei. One-shot HSE06 is HSE06's energy and levels on r²SCAN+rVV10's orbitals, without self-consistency. The crystals' ionisation energies in HSE06, one-shot or self-consistent, against 9 from photoemission on oxides and GaN: 7% off on average (our mark is 10%), and 3 are too large in size; the changes between them are 71% off (mark 50%), and 24 of 27 go the right way. This missed our marks. A search with twice the effort, from another seed, found a lower form, by over 0.02 J/m², in 3 of 34 films with an ending or moved ions that keep their phase. The largest gain was 0.09 J/m², or 8% of their mean surface energy. The records give the forms so found, but a film with no such start may have missed as much. With hydrogen on the faces, the levels depend on which of several nearly tied arrangements is lowest. In 33 of our first 94 watered films with several forms, those within 0.1 eV of each other differed by over 0.5 eV in the vacuum's step, and by up to 1.9 eV, or 30% of an ionisation energy. One-shot gaps are wider than self-consistent ones by 10% in TiO2, 32% in CeO2, and within 5% of them in our other compounds that had both."}, {"for": ["1 × (O replaced by 2 F) on each face", "2 × (O replaced by 2 F) on each face", "1 × (3 O replaced by 2 N) on each face", "1 × (O added as a peroxide) on each face", "2 × (O added as a peroxide) on each face"], "about": "Single points, in VASP unless another code is named, on r²SCAN+rVV10 structures that the learned potential PET-MAD searched, at 0 K with static nuclei. One-shot HSE06 is HSE06's energy and levels on r²SCAN+rVV10's orbitals, without self-consistency. The crystals' ionisation energies in HSE06, one-shot or self-consistent, against 9 from photoemission on oxides and GaN: 7% off on average (our mark is 10%), and 3 are too large in size; the changes between them are 71% off (mark 50%), and 24 of 27 go the right way. This missed our marks. A search with twice the effort, from another seed, found a lower form, by over 0.02 J/m², in 3 of 34 films with an ending or moved ions that keep their phase. The largest gain was 0.09 J/m², or 8% of their mean surface energy. The records give the forms so found, but a film with no such start may have missed as much. One-shot gaps are wider than self-consistent ones by 10% in TiO2, 32% in CeO2, and within 5% of them in our other compounds that had both."}], "members": [{"member": "bare", "note": "A film that we count as having left this phase is 0.03 J/m² lower in r²SCAN+rVV10.", "r²SCAN+rVV10": 4.01, "one-shot HSE06": 5.22, "HSE06": 5.1}, {"member": "1 × (H2O taken up) on each face", "note": "The bare film that its change counts from is only metastable, 0.03 J/m² over one that has left the phase, in r²SCAN+rVV10.", "r²SCAN+rVV10": 4.45, "one-shot HSE06": 5.69, "HSE06": 5.58}, {"member": "2 × (H2O taken up) on each face", "note": "The bare film that its change counts from is only metastable, 0.03 J/m² over one that has left the phase, in r²SCAN+rVV10.", "r²SCAN+rVV10": 4.56, "one-shot HSE06": 5.78, "HSE06": 5.69}, {"member": "3 × (H2O taken up) on each face", "note": "The bare film that its change counts from is only metastable, 0.03 J/m² over one that has left the phase, in r²SCAN+rVV10. Some of its molecules are on no cation, and its levels depend on how those are turned, so they aren't compared."}, {"member": "4 × (H2O taken up) on each face", "note": "The bare film that its change counts from is only metastable, 0.03 J/m² over one that has left the phase, in r²SCAN+rVV10. Some of its molecules are on no cation, and its levels depend on how those are turned, so they aren't compared."}, {"member": "1 × (HF taken up) on each face", "note": "The bare film that its change counts from is only metastable, 0.03 J/m² over one that has left the phase, in r²SCAN+rVV10.", "r²SCAN+rVV10": 4.47, "one-shot HSE06": 5.72, "HSE06": 5.61}, {"member": "2 × (HF taken up) on each face", "note": "The bare film that its change counts from is only metastable, 0.03 J/m² over one that has left the phase, in r²SCAN+rVV10.", "r²SCAN+rVV10": 4.48, "one-shot HSE06": 5.7, "HSE06": 5.61}, {"member": "1 × (HCl taken up) on each face", "note": "The bare film that its change counts from is only metastable, 0.03 J/m² over one that has left the phase, in r²SCAN+rVV10.", "r²SCAN+rVV10": 3.88, "one-shot HSE06": 5.02, "HSE06": 4.89}, {"member": "2 × (HCl taken up) on each face", "note": "The bare film that its change counts from is only metastable, 0.03 J/m² over one that has left the phase, in r²SCAN+rVV10.", "r²SCAN+rVV10": 3.57, "one-shot HSE06": 4.69, "HSE06": 4.55}, {"member": "1 × (NH3 taken up) on each face", "note": "A film that we count as having left this phase is 0.08 J/m² lower in r²SCAN+rVV10. The bare film that its change counts from is only metastable, 0.03 J/m² over one that has left the phase, in r²SCAN+rVV10.", "r²SCAN+rVV10": 3.8, "one-shot HSE06": 4.94, "HSE06": 4.85}, {"member": "2 × (NH3 taken up) on each face", "note": "The first empty level of the film lies so near the vacuum's that it may be a state of the vacuum. The bare film that its change counts from is only metastable, 0.03 J/m² over one that has left the phase, in r²SCAN+rVV10.", "r²SCAN+rVV10": 3.97, "one-shot HSE06": 4.6, "HSE06": 4.51}, {"member": "1 × (O replaced by 2 F) on each face", "note": "The bare film that its change counts from is only metastable, 0.03 J/m² over one that has left the phase, in r²SCAN+rVV10.", "r²SCAN+rVV10": 4.59, "one-shot HSE06": 5.82, "HSE06": 5.72}, {"member": "2 × (O replaced by 2 F) on each face", "note": "The bare film that its change counts from is only metastable, 0.03 J/m² over one that has left the phase, in r²SCAN+rVV10.", "r²SCAN+rVV10": 4.54, "one-shot HSE06": 5.76, "HSE06": 5.67}, {"member": "1 × (O replaced by NH) on each face", "note": "The bare film that its change counts from is only metastable, 0.03 J/m² over one that has left the phase, in r²SCAN+rVV10.", "r²SCAN+rVV10": 3.09, "one-shot HSE06": 4.07, "HSE06": 3.99}, {"member": "2 × (O replaced by NH) on each face", "note": "The bare film that its change counts from is only metastable, 0.03 J/m² over one that has left the phase, in r²SCAN+rVV10.", "r²SCAN+rVV10": 3.31, "one-shot HSE06": 4.29, "HSE06": 4.21}, {"member": "1 × (3 O replaced by 2 N) on each face", "note": "The bare film that its change counts from is only metastable, 0.03 J/m² over one that has left the phase, in r²SCAN+rVV10.", "r²SCAN+rVV10": 3.16, "one-shot HSE06": 4.16, "HSE06": 4.1}, {"member": "1 × (O added as a peroxide) on each face", "note": "A film that we count as having left this phase is 0.03 J/m² lower in r²SCAN+rVV10. The bare film that its change counts from is only metastable, 0.03 J/m² over one that has left the phase, in r²SCAN+rVV10.", "r²SCAN+rVV10": 4.04, "one-shot HSE06": 5.41, "HSE06": 5.3}, {"member": "2 × (O added as a peroxide) on each face", "note": "The bare film that its change counts from is only metastable, 0.03 J/m² over one that has left the phase, in r²SCAN+rVV10.", "r²SCAN+rVV10": 3.37, "one-shot HSE06": 4.71, "HSE06": 4.54}], "agreement": {"margin": 0.05, "all methods": {"on_each_member's_sign": {"agree": 16, "disagree": 0}, "on_each_pair's_order": {"agree": 105, "disagree": 4, "too_close_to_tell": 11}}, "one-shot HSE06 against r²SCAN+rVV10": {"on_each_member's_sign": {"agree": 16, "disagree": 0}, "on_each_pair's_order": {"agree": 106, "disagree": 4, "too_close_to_tell": 10}, "mean_difference": 1.14, "mean_absolute_difference_as_percent_of_the_mean_size": 28.9, "mean_absolute_difference_in_changes_between_members_as_percent_of_their_mean_size": 30.1}, "HSE06 against r²SCAN+rVV10": {"on_each_member's_sign": {"agree": 16, "disagree": 0}, "on_each_pair's_order": {"agree": 106, "disagree": 2, "too_close_to_tell": 12}, "mean_difference": 1.04, "mean_absolute_difference_as_percent_of_the_mean_size": 26.3, "mean_absolute_difference_in_changes_between_members_as_percent_of_their_mean_size": 27.7}}}, {"quantity": "the crystal's ionisation energy through the film's faces, as their mean, in eV", "methods_and_checks": [{"for": ["bare"], "about": "Single points, in VASP unless another code is named, on r²SCAN+rVV10 structures that the learned potential PET-MAD searched, at 0 K with static nuclei. One-shot HSE06 is HSE06's energy and levels on r²SCAN+rVV10's orbitals, without self-consistency. The crystals' ionisation energies in HSE06, one-shot or self-consistent, against 9 from photoemission on oxides and GaN: 7% off on average (our mark is 10%), and 3 are too large in size; the changes between them are 71% off (mark 50%), and 24 of 27 go the right way. This missed our marks. A search with twice the effort, from another seed, found a lower form, by over 0.02 J/m², in 0 of 40 bare films that keep their phase. The largest gain was 0.00 J/m², or 0% of their mean surface energy. The records give the forms so found, but a film with no such start may have missed as much. One-shot gaps are wider than self-consistent ones by 10% in TiO2, 32% in CeO2, and within 5% of them in our other compounds that had both."}, {"for": ["1 × (H2O taken up) on each face", "2 × (H2O taken up) on each face", "3 × (H2O taken up) on each face", "4 × (H2O taken up) on each face", "1 × (HF taken up) on each face", "2 × (HF taken up) on each face", "1 × (HCl taken up) on each face", "2 × (HCl taken up) on each face", "1 × (NH3 taken up) on each face", "2 × (NH3 taken up) on each face", "1 × (O replaced by NH) on each face", "2 × (O replaced by NH) on each face"], "about": "Single points, in VASP unless another code is named, on r²SCAN+rVV10 structures that the learned potential PET-MAD searched, at 0 K with static nuclei. One-shot HSE06 is HSE06's energy and levels on r²SCAN+rVV10's orbitals, without self-consistency. The crystals' ionisation energies in HSE06, one-shot or self-consistent, against 9 from photoemission on oxides and GaN: 7% off on average (our mark is 10%), and 3 are too large in size; the changes between them are 71% off (mark 50%), and 24 of 27 go the right way. This missed our marks. A search with twice the effort, from another seed, found a lower form, by over 0.02 J/m², in 3 of 34 films with an ending or moved ions that keep their phase. The largest gain was 0.09 J/m², or 8% of their mean surface energy. The records give the forms so found, but a film with no such start may have missed as much. With hydrogen on the faces, the levels depend on which of several nearly tied arrangements is lowest. In 33 of our first 94 watered films with several forms, those within 0.1 eV of each other differed by over 0.5 eV in the vacuum's step, and by up to 1.9 eV, or 30% of an ionisation energy. One-shot gaps are wider than self-consistent ones by 10% in TiO2, 32% in CeO2, and within 5% of them in our other compounds that had both."}, {"for": ["1 × (O replaced by 2 F) on each face", "2 × (O replaced by 2 F) on each face", "1 × (3 O replaced by 2 N) on each face", "1 × (O added as a peroxide) on each face", "2 × (O added as a peroxide) on each face"], "about": "Single points, in VASP unless another code is named, on r²SCAN+rVV10 structures that the learned potential PET-MAD searched, at 0 K with static nuclei. One-shot HSE06 is HSE06's energy and levels on r²SCAN+rVV10's orbitals, without self-consistency. The crystals' ionisation energies in HSE06, one-shot or self-consistent, against 9 from photoemission on oxides and GaN: 7% off on average (our mark is 10%), and 3 are too large in size; the changes between them are 71% off (mark 50%), and 24 of 27 go the right way. This missed our marks. A search with twice the effort, from another seed, found a lower form, by over 0.02 J/m², in 3 of 34 films with an ending or moved ions that keep their phase. The largest gain was 0.09 J/m², or 8% of their mean surface energy. The records give the forms so found, but a film with no such start may have missed as much. One-shot gaps are wider than self-consistent ones by 10% in TiO2, 32% in CeO2, and within 5% of them in our other compounds that had both."}], "members": [{"member": "bare", "note": "A film that we count as having left this phase is 0.03 J/m² lower in r²SCAN+rVV10.", "r²SCAN+rVV10": 7.78, "one-shot HSE06": 8.53, "HSE06": 8.54}, {"member": "1 × (H2O taken up) on each face", "note": "The bare film that its change counts from is only metastable, 0.03 J/m² over one that has left the phase, in r²SCAN+rVV10.", "r²SCAN+rVV10": 7.17, "one-shot HSE06": 7.92, "HSE06": 7.94}, {"member": "2 × (H2O taken up) on each face", "note": "The bare film that its change counts from is only metastable, 0.03 J/m² over one that has left the phase, in r²SCAN+rVV10.", "r²SCAN+rVV10": 6.29, "one-shot HSE06": 7.04, "HSE06": 7.02}, {"member": "3 × (H2O taken up) on each face", "note": "The bare film that its change counts from is only metastable, 0.03 J/m² over one that has left the phase, in r²SCAN+rVV10. Some of its molecules are on no cation, and its levels depend on how those are turned, so they aren't compared."}, {"member": "4 × (H2O taken up) on each face", "note": "The bare film that its change counts from is only metastable, 0.03 J/m² over one that has left the phase, in r²SCAN+rVV10. Some of its molecules are on no cation, and its levels depend on how those are turned, so they aren't compared."}, {"member": "1 × (HF taken up) on each face", "note": "The bare film that its change counts from is only metastable, 0.03 J/m² over one that has left the phase, in r²SCAN+rVV10.", "r²SCAN+rVV10": 7.99, "one-shot HSE06": 8.74, "HSE06": 8.78}, {"member": "2 × (HF taken up) on each face", "note": "The bare film that its change counts from is only metastable, 0.03 J/m² over one that has left the phase, in r²SCAN+rVV10.", "r²SCAN+rVV10": 7.61, "one-shot HSE06": 8.36, "HSE06": 8.42}, {"member": "1 × (HCl taken up) on each face", "note": "The bare film that its change counts from is only metastable, 0.03 J/m² over one that has left the phase, in r²SCAN+rVV10.", "r²SCAN+rVV10": 8.44, "one-shot HSE06": 9.18, "HSE06": 9.19}, {"member": "2 × (HCl taken up) on each face", "note": "The bare film that its change counts from is only metastable, 0.03 J/m² over one that has left the phase, in r²SCAN+rVV10.", "r²SCAN+rVV10": 8.83, "one-shot HSE06": 9.58, "HSE06": 9.6}, {"member": "1 × (NH3 taken up) on each face", "note": "A film that we count as having left this phase is 0.08 J/m² lower in r²SCAN+rVV10. The bare film that its change counts from is only metastable, 0.03 J/m² over one that has left the phase, in r²SCAN+rVV10.", "r²SCAN+rVV10": 6.69, "one-shot HSE06": 7.44, "HSE06": 7.43}, {"member": "2 × (NH3 taken up) on each face", "note": "The first empty level of the film lies so near the vacuum's that it may be a state of the vacuum. The bare film that its change counts from is only metastable, 0.03 J/m² over one that has left the phase, in r²SCAN+rVV10.", "r²SCAN+rVV10": 4.31, "one-shot HSE06": 5.06, "HSE06": 4.99}, {"member": "1 × (O replaced by 2 F) on each face", "note": "The bare film that its change counts from is only metastable, 0.03 J/m² over one that has left the phase, in r²SCAN+rVV10.", "r²SCAN+rVV10": 8.19, "one-shot HSE06": 8.93, "HSE06": 8.98}, {"member": "2 × (O replaced by 2 F) on each face", "note": "The bare film that its change counts from is only metastable, 0.03 J/m² over one that has left the phase, in r²SCAN+rVV10.", "r²SCAN+rVV10": 9.37, "one-shot HSE06": 10.12, "HSE06": 10.24}, {"member": "1 × (O replaced by NH) on each face", "note": "The bare film that its change counts from is only metastable, 0.03 J/m² over one that has left the phase, in r²SCAN+rVV10.", "r²SCAN+rVV10": 6.76, "one-shot HSE06": 7.51, "HSE06": 7.52}, {"member": "2 × (O replaced by NH) on each face", "note": "The bare film that its change counts from is only metastable, 0.03 J/m² over one that has left the phase, in r²SCAN+rVV10.", "r²SCAN+rVV10": 5.93, "one-shot HSE06": 6.67, "HSE06": 6.58}, {"member": "1 × (3 O replaced by 2 N) on each face", "note": "The bare film that its change counts from is only metastable, 0.03 J/m² over one that has left the phase, in r²SCAN+rVV10.", "r²SCAN+rVV10": 8.0, "one-shot HSE06": 8.75, "HSE06": 8.76}, {"member": "1 × (O added as a peroxide) on each face", "note": "A film that we count as having left this phase is 0.03 J/m² lower in r²SCAN+rVV10. The bare film that its change counts from is only metastable, 0.03 J/m² over one that has left the phase, in r²SCAN+rVV10.", "r²SCAN+rVV10": 7.69, "one-shot HSE06": 8.43, "HSE06": 8.45}, {"member": "2 × (O added as a peroxide) on each face", "note": "The bare film that its change counts from is only metastable, 0.03 J/m² over one that has left the phase, in r²SCAN+rVV10.", "r²SCAN+rVV10": 9.0, "one-shot HSE06": 9.75, "HSE06": 9.88}], "agreement": {"margin": 0.05, "all methods": {"on_each_member's_sign": {"agree": 16, "disagree": 0}, "on_each_pair's_order": {"agree": 118, "disagree": 0, "too_close_to_tell": 2}}, "one-shot HSE06 against r²SCAN+rVV10": {"on_each_member's_sign": {"agree": 16, "disagree": 0}, "on_each_pair's_order": {"agree": 119, "disagree": 0, "too_close_to_tell": 1}, "mean_difference": 0.747, "mean_absolute_difference_as_percent_of_the_mean_size": 10.0, "mean_absolute_difference_in_changes_between_members_as_percent_of_their_mean_size": 0.3}, "HSE06 against r²SCAN+rVV10": {"on_each_member's_sign": {"agree": 16, "disagree": 0}, "on_each_pair's_order": {"agree": 118, "disagree": 0, "too_close_to_tell": 2}, "mean_difference": 0.767, "mean_absolute_difference_as_percent_of_the_mean_size": 10.2, "mean_absolute_difference_in_changes_between_members_as_percent_of_their_mean_size": 4.4}}}, {"quantity": "the mean surface stress, in N/m", "methods_and_checks": [{"for": ["bare"], "about": "Single points, in VASP unless another code is named, on r²SCAN+rVV10 structures that the learned potential PET-MAD searched, at 0 K with static nuclei. One-shot HSE06 is HSE06's energy and levels on r²SCAN+rVV10's orbitals, without self-consistency. It hasn't been checked against measurements. A search with twice the effort, from another seed, found a lower form, by over 0.02 J/m², in 0 of 40 bare films that keep their phase. The largest gain was 0.00 J/m², or 0% of their mean surface energy. The records give the forms so found, but a film with no such start may have missed as much."}, {"for": ["1 × (H2O taken up) on each face", "2 × (H2O taken up) on each face", "3 × (H2O taken up) on each face", "4 × (H2O taken up) on each face", "1 × (HF taken up) on each face", "2 × (HF taken up) on each face", "1 × (HCl taken up) on each face", "2 × (HCl taken up) on each face", "1 × (NH3 taken up) on each face", "2 × (NH3 taken up) on each face", "1 × (O replaced by 2 F) on each face", "2 × (O replaced by 2 F) on each face", "1 × (O replaced by NH) on each face", "2 × (O replaced by NH) on each face", "1 × (3 O replaced by 2 N) on each face", "1 × (O added as a peroxide) on each face", "2 × (O added as a peroxide) on each face"], "about": "Single points, in VASP unless another code is named, on r²SCAN+rVV10 structures that the learned potential PET-MAD searched, at 0 K with static nuclei. One-shot HSE06 is HSE06's energy and levels on r²SCAN+rVV10's orbitals, without self-consistency. It hasn't been checked against measurements. A search with twice the effort, from another seed, found a lower form, by over 0.02 J/m², in 3 of 34 films with an ending or moved ions that keep their phase. The largest gain was 0.09 J/m², or 8% of their mean surface energy. The records give the forms so found, but a film with no such start may have missed as much."}], "members": [{"member": "bare", "note": "A film that we count as having left this phase is 0.03 J/m² lower in r²SCAN+rVV10.", "r²SCAN+rVV10": 0.78}, {"member": "1 × (H2O taken up) on each face", "note": "The bare film that its change counts from is only metastable, 0.03 J/m² over one that has left the phase, in r²SCAN+rVV10.", "r²SCAN+rVV10": -0.87}, {"member": "2 × (H2O taken up) on each face", "note": "The bare film that its change counts from is only metastable, 0.03 J/m² over one that has left the phase, in r²SCAN+rVV10.", "r²SCAN+rVV10": -0.4}, {"member": "3 × (H2O taken up) on each face", "note": "The bare film that its change counts from is only metastable, 0.03 J/m² over one that has left the phase, in r²SCAN+rVV10. Some of its molecules are on no cation, and its levels depend on how those are turned, so they aren't compared.", "r²SCAN+rVV10": -0.83}, {"member": "4 × (H2O taken up) on each face", "note": "The bare film that its change counts from is only metastable, 0.03 J/m² over one that has left the phase, in r²SCAN+rVV10. Some of its molecules are on no cation, and its levels depend on how those are turned, so they aren't compared.", "r²SCAN+rVV10": -0.93}, {"member": "1 × (HF taken up) on each face", "note": "The bare film that its change counts from is only metastable, 0.03 J/m² over one that has left the phase, in r²SCAN+rVV10.", "r²SCAN+rVV10": 0.01}, {"member": "2 × (HF taken up) on each face", "note": "The bare film that its change counts from is only metastable, 0.03 J/m² over one that has left the phase, in r²SCAN+rVV10.", "r²SCAN+rVV10": -0.8}, {"member": "1 × (HCl taken up) on each face", "note": "The bare film that its change counts from is only metastable, 0.03 J/m² over one that has left the phase, in r²SCAN+rVV10.", "r²SCAN+rVV10": -2.04}, {"member": "2 × (HCl taken up) on each face", "note": "The bare film that its change counts from is only metastable, 0.03 J/m² over one that has left the phase, in r²SCAN+rVV10.", "r²SCAN+rVV10": -4.6}, {"member": "1 × (NH3 taken up) on each face", "note": "A film that we count as having left this phase is 0.08 J/m² lower in r²SCAN+rVV10. The bare film that its change counts from is only metastable, 0.03 J/m² over one that has left the phase, in r²SCAN+rVV10.", "r²SCAN+rVV10": -1.25}, {"member": "2 × (NH3 taken up) on each face", "note": "The first empty level of the film lies so near the vacuum's that it may be a state of the vacuum. The bare film that its change counts from is only metastable, 0.03 J/m² over one that has left the phase, in r²SCAN+rVV10.", "r²SCAN+rVV10": -0.76}, {"member": "1 × (O replaced by 2 F) on each face", "note": "The bare film that its change counts from is only metastable, 0.03 J/m² over one that has left the phase, in r²SCAN+rVV10.", "r²SCAN+rVV10": -0.3}, {"member": "2 × (O replaced by 2 F) on each face", "note": "The bare film that its change counts from is only metastable, 0.03 J/m² over one that has left the phase, in r²SCAN+rVV10.", "r²SCAN+rVV10": -0.01}, {"member": "1 × (O replaced by NH) on each face", "note": "The bare film that its change counts from is only metastable, 0.03 J/m² over one that has left the phase, in r²SCAN+rVV10.", "r²SCAN+rVV10": -0.08}, {"member": "2 × (O replaced by NH) on each face", "note": "The bare film that its change counts from is only metastable, 0.03 J/m² over one that has left the phase, in r²SCAN+rVV10.", "r²SCAN+rVV10": -2.29}, {"member": "1 × (3 O replaced by 2 N) on each face", "note": "The bare film that its change counts from is only metastable, 0.03 J/m² over one that has left the phase, in r²SCAN+rVV10.", "r²SCAN+rVV10": -2.14}, {"member": "1 × (O added as a peroxide) on each face", "note": "A film that we count as having left this phase is 0.03 J/m² lower in r²SCAN+rVV10. The bare film that its change counts from is only metastable, 0.03 J/m² over one that has left the phase, in r²SCAN+rVV10.", "r²SCAN+rVV10": 0.73}, {"member": "2 × (O added as a peroxide) on each face", "note": "The bare film that its change counts from is only metastable, 0.03 J/m² over one that has left the phase, in r²SCAN+rVV10.", "r²SCAN+rVV10": -1.48}]}, {"quantity": "the polar shift in the film's middle, as a percentage of the crystal's", "methods_and_checks": [{"for": ["bare"], "about": "Single points, in VASP unless another code is named, on r²SCAN+rVV10 structures that the learned potential PET-MAD searched, at 0 K with static nuclei. One-shot HSE06 is HSE06's energy and levels on r²SCAN+rVV10's orbitals, without self-consistency. It hasn't been checked against measurements. A search with twice the effort, from another seed, found a lower form, by over 0.02 J/m², in 0 of 40 bare films that keep their phase. The largest gain was 0.00 J/m², or 0% of their mean surface energy. The records give the forms so found, but a film with no such start may have missed as much."}, {"for": ["1 × (H2O taken up) on each face", "2 × (H2O taken up) on each face", "3 × (H2O taken up) on each face", "4 × (H2O taken up) on each face", "1 × (HF taken up) on each face", "2 × (HF taken up) on each face", "1 × (HCl taken up) on each face", "2 × (HCl taken up) on each face", "1 × (NH3 taken up) on each face", "2 × (NH3 taken up) on each face", "1 × (O replaced by NH) on each face", "2 × (O replaced by NH) on each face"], "about": "Single points, in VASP unless another code is named, on r²SCAN+rVV10 structures that the learned potential PET-MAD searched, at 0 K with static nuclei. One-shot HSE06 is HSE06's energy and levels on r²SCAN+rVV10's orbitals, without self-consistency. It hasn't been checked against measurements. A search with twice the effort, from another seed, found a lower form, by over 0.02 J/m², in 3 of 34 films with an ending or moved ions that keep their phase. The largest gain was 0.09 J/m², or 8% of their mean surface energy. The records give the forms so found, but a film with no such start may have missed as much. With hydrogen on the faces, the levels depend on which of several nearly tied arrangements is lowest. In 33 of our first 94 watered films with several forms, those within 0.1 eV of each other differed by over 0.5 eV in the vacuum's step, and by up to 1.9 eV, or 30% of an ionisation energy."}, {"for": ["1 × (O replaced by 2 F) on each face", "2 × (O replaced by 2 F) on each face", "1 × (3 O replaced by 2 N) on each face", "1 × (O added as a peroxide) on each face", "2 × (O added as a peroxide) on each face"], "about": "Single points, in VASP unless another code is named, on r²SCAN+rVV10 structures that the learned potential PET-MAD searched, at 0 K with static nuclei. One-shot HSE06 is HSE06's energy and levels on r²SCAN+rVV10's orbitals, without self-consistency. It hasn't been checked against measurements. A search with twice the effort, from another seed, found a lower form, by over 0.02 J/m², in 3 of 34 films with an ending or moved ions that keep their phase. The largest gain was 0.09 J/m², or 8% of their mean surface energy. The records give the forms so found, but a film with no such start may have missed as much."}], "members": [{"member": "bare", "note": "A film that we count as having left this phase is 0.03 J/m² lower in r²SCAN+rVV10.", "r²SCAN+rVV10": 79.0}, {"member": "1 × (H2O taken up) on each face", "note": "The bare film that its change counts from is only metastable, 0.03 J/m² over one that has left the phase, in r²SCAN+rVV10.", "r²SCAN+rVV10": 96.0}, {"member": "2 × (H2O taken up) on each face", "note": "The bare film that its change counts from is only metastable, 0.03 J/m² over one that has left the phase, in r²SCAN+rVV10.", "r²SCAN+rVV10": 97.0}, {"member": "3 × (H2O taken up) on each face", "note": "The bare film that its change counts from is only metastable, 0.03 J/m² over one that has left the phase, in r²SCAN+rVV10. Some of its molecules are on no cation, and its levels depend on how those are turned, so they aren't compared.", "r²SCAN+rVV10": 101.0}, {"member": "4 × (H2O taken up) on each face", "note": "The bare film that its change counts from is only metastable, 0.03 J/m² over one that has left the phase, in r²SCAN+rVV10. Some of its molecules are on no cation, and its levels depend on how those are turned, so they aren't compared.", "r²SCAN+rVV10": 99.0}, {"member": "1 × (HF taken up) on each face", "note": "The bare film that its change counts from is only metastable, 0.03 J/m² over one that has left the phase, in r²SCAN+rVV10.", "r²SCAN+rVV10": 96.0}, {"member": "2 × (HF taken up) on each face", "note": "The bare film that its change counts from is only metastable, 0.03 J/m² over one that has left the phase, in r²SCAN+rVV10.", "r²SCAN+rVV10": 101.0}, {"member": "1 × (HCl taken up) on each face", "note": "The bare film that its change counts from is only metastable, 0.03 J/m² over one that has left the phase, in r²SCAN+rVV10.", "r²SCAN+rVV10": 94.0}, {"member": "2 × (HCl taken up) on each face", "note": "The bare film that its change counts from is only metastable, 0.03 J/m² over one that has left the phase, in r²SCAN+rVV10.", "r²SCAN+rVV10": 94.0}, {"member": "1 × (NH3 taken up) on each face", "note": "A film that we count as having left this phase is 0.08 J/m² lower in r²SCAN+rVV10. The bare film that its change counts from is only metastable, 0.03 J/m² over one that has left the phase, in r²SCAN+rVV10.", "r²SCAN+rVV10": 96.0}, {"member": "2 × (NH3 taken up) on each face", "note": "The first empty level of the film lies so near the vacuum's that it may be a state of the vacuum. The bare film that its change counts from is only metastable, 0.03 J/m² over one that has left the phase, in r²SCAN+rVV10.", "r²SCAN+rVV10": 84.0}, {"member": "1 × (O replaced by 2 F) on each face", "note": "The bare film that its change counts from is only metastable, 0.03 J/m² over one that has left the phase, in r²SCAN+rVV10.", "r²SCAN+rVV10": 97.0}, {"member": "2 × (O replaced by 2 F) on each face", "note": "The bare film that its change counts from is only metastable, 0.03 J/m² over one that has left the phase, in r²SCAN+rVV10.", "r²SCAN+rVV10": 101.0}, {"member": "1 × (O replaced by NH) on each face", "note": "The bare film that its change counts from is only metastable, 0.03 J/m² over one that has left the phase, in r²SCAN+rVV10.", "r²SCAN+rVV10": 76.0}, {"member": "2 × (O replaced by NH) on each face", "note": "The bare film that its change counts from is only metastable, 0.03 J/m² over one that has left the phase, in r²SCAN+rVV10.", "r²SCAN+rVV10": 94.0}, {"member": "1 × (3 O replaced by 2 N) on each face", "note": "The bare film that its change counts from is only metastable, 0.03 J/m² over one that has left the phase, in r²SCAN+rVV10.", "r²SCAN+rVV10": 95.0}, {"member": "1 × (O added as a peroxide) on each face", "note": "A film that we count as having left this phase is 0.03 J/m² lower in r²SCAN+rVV10. The bare film that its change counts from is only metastable, 0.03 J/m² over one that has left the phase, in r²SCAN+rVV10.", "r²SCAN+rVV10": 81.0}, {"member": "2 × (O added as a peroxide) on each face", "note": "The bare film that its change counts from is only metastable, 0.03 J/m² over one that has left the phase, in r²SCAN+rVV10.", "r²SCAN+rVV10": 86.0}]}, {"quantity": "the mean surface energy of its two faces, against free H2O at 0 K, in J/m²", "methods_and_checks": ["Single points, in VASP unless another code is named, on r²SCAN+rVV10 structures that the learned potential PET-MAD searched, at 0 K with static nuclei. One-shot HSE06 is HSE06's energy and levels on r²SCAN+rVV10's orbitals, without self-consistency. r²SCAN+rVV10's adsorption energies of water, with no vibrations, against 10 heats measured on oxides' powders: 39% off on average (our mark is 25%), and 10 are too large in size; the changes between them are 59% off (mark 50%), and 26 of 33 go the right way. This missed our marks. r²SCAN+rVV10's adsorption energies of water and ammonia, with no vibrations, against 6 from thermal desorption off single faces of TiO2 and MgO: 24% off on average (our mark is 25%), and 5 are too large in size; the changes between them are 40% off (mark 50%), and 6 of 6 go the right way. This met our marks. r²SCAN+rVV10's surface energies with water, against 7 measured on powders: 62% off on average (our mark is 25%), and 0 are too large in size; the changes between them are 92% off (mark 50%), and 13 of 17 go the right way. This missed our marks. A search with twice the effort, from another seed, found a lower form, by over 0.02 J/m², in 3 of 34 films with an ending or moved ions that keep their phase. The largest gain was 0.09 J/m², or 8% of their mean surface energy. The records give the forms so found, but a film with no such start may have missed as much."], "members": [{"member": "1 × (H2O taken up) on each face", "note": "The bare film that its change counts from is only metastable, 0.03 J/m² over one that has left the phase, in r²SCAN+rVV10.", "r²SCAN+rVV10": 0.521, "r²SCAN": 0.378, "PBEsol": 0.325, "LDA": 0.272, "one-shot HSE06": 0.367, "HSE06": 0.364}, {"member": "2 × (H2O taken up) on each face", "note": "The bare film that its change counts from is only metastable, 0.03 J/m² over one that has left the phase, in r²SCAN+rVV10.", "r²SCAN+rVV10": -0.089, "r²SCAN": -0.132, "PBEsol": -0.192, "LDA": -0.478, "one-shot HSE06": -0.009, "HSE06": -0.014}, {"member": "3 × (H2O taken up) on each face", "note": "The bare film that its change counts from is only metastable, 0.03 J/m² over one that has left the phase, in r²SCAN+rVV10. Some of its molecules are on no cation, and its levels depend on how those are turned, so they aren't compared.", "r²SCAN+rVV10": -0.541, "r²SCAN": -0.505, "PBEsol": -0.548, "LDA": -1.037, "one-shot HSE06": -0.297, "HSE06": -0.305}, {"member": "4 × (H2O taken up) on each face", "note": "The bare film that its change counts from is only metastable, 0.03 J/m² over one that has left the phase, in r²SCAN+rVV10. Some of its molecules are on no cation, and its levels depend on how those are turned, so they aren't compared.", "r²SCAN+rVV10": -1.057, "r²SCAN": -0.951, "PBEsol": -1.068, "LDA": -1.777, "one-shot HSE06": -0.67, "HSE06": -0.683}], "agreement": {"margin": 0.02, "all methods": {"on_each_member's_sign": {"agree": 3, "disagree": 0, "too_close_to_tell": 1}, "on_each_pair's_order": {"agree": 6, "disagree": 0}}, "r²SCAN against r²SCAN+rVV10": {"on_each_member's_sign": {"agree": 4, "disagree": 0}, "on_each_pair's_order": {"agree": 6, "disagree": 0}, "mean_difference": -0.011, "mean_absolute_difference_as_percent_of_the_mean_size": 14.9, "mean_absolute_difference_in_changes_between_members_as_percent_of_their_mean_size": 15.9}, "PBEsol against r²SCAN+rVV10": {"on_each_member's_sign": {"agree": 4, "disagree": 0}, "on_each_pair's_order": {"agree": 6, "disagree": 0}, "mean_difference": -0.0793, "mean_absolute_difference_as_percent_of_the_mean_size": 14.4, "mean_absolute_difference_in_changes_between_members_as_percent_of_their_mean_size": 12.7}, "LDA against r²SCAN+rVV10": {"on_each_member's_sign": {"agree": 4, "disagree": 0}, "on_each_pair's_order": {"agree": 6, "disagree": 0}, "mean_difference": -0.463, "mean_absolute_difference_as_percent_of_the_mean_size": 84.0, "mean_absolute_difference_in_changes_between_members_as_percent_of_their_mean_size": 29.3}, "one-shot HSE06 against r²SCAN+rVV10": {"on_each_member's_sign": {"agree": 3, "disagree": 0, "too_close_to_tell": 1}, "on_each_pair's_order": {"agree": 6, "disagree": 0}, "mean_difference": 0.139, "mean_absolute_difference_as_percent_of_the_mean_size": 39.2, "mean_absolute_difference_in_changes_between_members_as_percent_of_their_mean_size": 34.5}, "HSE06 against r²SCAN+rVV10": {"on_each_member's_sign": {"agree": 3, "disagree": 0, "too_close_to_tell": 1}, "on_each_pair's_order": {"agree": 6, "disagree": 0}, "mean_difference": 0.132, "mean_absolute_difference_as_percent_of_the_mean_size": 38.1, "mean_absolute_difference_in_changes_between_members_as_percent_of_their_mean_size": 33.8}}}, {"quantity": "the film's energy over the compound's usual crystal, against free H2O at 0 K, in meV per cation", "methods_and_checks": ["Single points, in VASP unless another code is named, on r²SCAN+rVV10 structures that the learned potential PET-MAD searched, at 0 K with static nuclei. One-shot HSE06 is HSE06's energy and levels on r²SCAN+rVV10's orbitals, without self-consistency. r²SCAN+rVV10's adsorption energies of water, with no vibrations, against 10 heats measured on oxides' powders: 39% off on average (our mark is 25%), and 10 are too large in size; the changes between them are 59% off (mark 50%), and 26 of 33 go the right way. This missed our marks. r²SCAN+rVV10's adsorption energies of water and ammonia, with no vibrations, against 6 from thermal desorption off single faces of TiO2 and MgO: 24% off on average (our mark is 25%), and 5 are too large in size; the changes between them are 40% off (mark 50%), and 6 of 6 go the right way. This met our marks. r²SCAN+rVV10's surface energies with water, against 7 measured on powders: 62% off on average (our mark is 25%), and 0 are too large in size; the changes between them are 92% off (mark 50%), and 13 of 17 go the right way. This missed our marks. A search with twice the effort, from another seed, found a lower form, by over 0.02 J/m², in 3 of 34 films with an ending or moved ions that keep their phase. The largest gain was 0.09 J/m², or 8% of their mean surface energy. The records give the forms so found, but a film with no such start may have missed as much."], "members": [{"member": "1 × (H2O taken up) on each face", "note": "The bare film that its change counts from is only metastable, 0.03 J/m² over one that has left the phase, in r²SCAN+rVV10.", "r²SCAN+rVV10": 174.4, "r²SCAN": 151.2, "PBEsol": 139.2, "LDA": 113.0, "one-shot HSE06": 160.7, "HSE06": 160.2}, {"member": "2 × (H2O taken up) on each face", "note": "The bare film that its change counts from is only metastable, 0.03 J/m² over one that has left the phase, in r²SCAN+rVV10.", "r²SCAN+rVV10": 11.0, "r²SCAN": 14.7, "PBEsol": 0.9, "LDA": -88.0, "one-shot HSE06": 60.1, "HSE06": 59.1}, {"member": "3 × (H2O taken up) on each face", "note": "The bare film that its change counts from is only metastable, 0.03 J/m² over one that has left the phase, in r²SCAN+rVV10. Some of its molecules are on no cation, and its levels depend on how those are turned, so they aren't compared.", "r²SCAN+rVV10": -110.1, "r²SCAN": -85.2, "PBEsol": -94.6, "LDA": -237.7, "one-shot HSE06": -17.2, "HSE06": -19.0}, {"member": "4 × (H2O taken up) on each face", "note": "The bare film that its change counts from is only metastable, 0.03 J/m² over one that has left the phase, in r²SCAN+rVV10. Some of its molecules are on no cation, and its levels depend on how those are turned, so they aren't compared.", "r²SCAN+rVV10": -248.2, "r²SCAN": -204.7, "PBEsol": -233.8, "LDA": -435.7, "one-shot HSE06": -116.9, "HSE06": -120.3}], "agreement": {"margin": 3.0, "all methods": {"on_each_member's_sign": {"agree": 3, "disagree": 1}, "on_each_pair's_order": {"agree": 6, "disagree": 0}}, "r²SCAN against r²SCAN+rVV10": {"on_each_member's_sign": {"agree": 4, "disagree": 0}, "on_each_pair's_order": {"agree": 6, "disagree": 0}, "mean_difference": 12.2, "mean_absolute_difference_as_percent_of_the_mean_size": 17.5, "mean_absolute_difference_in_changes_between_members_as_percent_of_their_mean_size": 15.9}, "PBEsol against r²SCAN+rVV10": {"on_each_member's_sign": {"agree": 3, "disagree": 0, "too_close_to_tell": 1}, "on_each_pair's_order": {"agree": 6, "disagree": 0}, "mean_difference": -3.85, "mean_absolute_difference_as_percent_of_the_mean_size": 13.8, "mean_absolute_difference_in_changes_between_members_as_percent_of_their_mean_size": 12.7}, "LDA against r²SCAN+rVV10": {"on_each_member's_sign": {"agree": 3, "disagree": 1}, "on_each_pair's_order": {"agree": 6, "disagree": 0}, "mean_difference": -119.0, "mean_absolute_difference_as_percent_of_the_mean_size": 87.5, "mean_absolute_difference_in_changes_between_members_as_percent_of_their_mean_size": 29.3}, "one-shot HSE06 against r²SCAN+rVV10": {"on_each_member's_sign": {"agree": 4, "disagree": 0}, "on_each_pair's_order": {"agree": 6, "disagree": 0}, "mean_difference": 64.9, "mean_absolute_difference_as_percent_of_the_mean_size": 52.8, "mean_absolute_difference_in_changes_between_members_as_percent_of_their_mean_size": 34.5}, "HSE06 against r²SCAN+rVV10": {"on_each_member's_sign": {"agree": 4, "disagree": 0}, "on_each_pair's_order": {"agree": 6, "disagree": 0}, "mean_difference": 63.2, "mean_absolute_difference_as_percent_of_the_mean_size": 51.7, "mean_absolute_difference_in_changes_between_members_as_percent_of_their_mean_size": 33.8}}}, {"quantity": "the energy of the change from the bare film, against free H2O at 0 K, in eV for each (H2O taken up)", "methods_and_checks": ["Single points, in VASP unless another code is named, on r²SCAN+rVV10 structures that the learned potential PET-MAD searched, at 0 K with static nuclei. One-shot HSE06 is HSE06's energy and levels on r²SCAN+rVV10's orbitals, without self-consistency. r²SCAN+rVV10's adsorption energies of water, with no vibrations, against 10 heats measured on oxides' powders: 39% off on average (our mark is 25%), and 10 are too large in size; the changes between them are 59% off (mark 50%), and 26 of 33 go the right way. This missed our marks. r²SCAN+rVV10's adsorption energies of water and ammonia, with no vibrations, against 6 from thermal desorption off single faces of TiO2 and MgO: 24% off on average (our mark is 25%), and 5 are too large in size; the changes between them are 40% off (mark 50%), and 6 of 6 go the right way. This met our marks. r²SCAN+rVV10's surface energies with water, against 7 measured on powders: 62% off on average (our mark is 25%), and 0 are too large in size; the changes between them are 92% off (mark 50%), and 13 of 17 go the right way. This missed our marks. A search with twice the effort, from another seed, found a lower form, by over 0.02 J/m², in 3 of 34 films with an ending or moved ions that keep their phase. The largest gain was 0.09 J/m², or 8% of their mean surface energy. The records give the forms so found, but a film with no such start may have missed as much."], "members": [{"member": "1 × (H2O taken up) on each face", "note": "The bare film that its change counts from is only metastable, 0.03 J/m² over one that has left the phase, in r²SCAN+rVV10.", "r²SCAN+rVV10": -1.999, "r²SCAN": -1.81, "PBEsol": -1.818, "LDA": -2.353, "one-shot HSE06": -1.615, "HSE06": -1.621}, {"member": "2 × (H2O taken up) on each face", "note": "The bare film that its change counts from is only metastable, 0.03 J/m² over one that has left the phase, in r²SCAN+rVV10.", "r²SCAN+rVV10": -1.49, "r²SCAN": -1.315, "PBEsol": -1.324, "LDA": -1.78, "one-shot HSE06": -1.109, "HSE06": -1.114}, {"member": "3 × (H2O taken up) on each face", "note": "The bare film that its change counts from is only metastable, 0.03 J/m² over one that has left the phase, in r²SCAN+rVV10. Some of its molecules are on no cation, and its levels depend on how those are turned, so they aren't compared.", "r²SCAN+rVV10": -1.235, "r²SCAN": -1.076, "PBEsol": -1.074, "LDA": -1.486, "one-shot HSE06": -0.894, "HSE06": -0.899}, {"member": "4 × (H2O taken up) on each face", "note": "The bare film that its change counts from is only metastable, 0.03 J/m² over one that has left the phase, in r²SCAN+rVV10. Some of its molecules are on no cation, and its levels depend on how those are turned, so they aren't compared.", "r²SCAN+rVV10": -1.134, "r²SCAN": -0.986, "PBEsol": -1.014, "LDA": -1.411, "one-shot HSE06": -0.82, "HSE06": -0.826}], "agreement": {"margin": 0.03, "all methods": {"on_each_member's_sign": {"agree": 4, "disagree": 0}, "on_each_pair's_order": {"agree": 6, "disagree": 0}}, "r²SCAN against r²SCAN+rVV10": {"on_each_member's_sign": {"agree": 4, "disagree": 0}, "on_each_pair's_order": {"agree": 6, "disagree": 0}, "mean_difference": 0.168, "mean_absolute_difference_as_percent_of_the_mean_size": 11.5, "mean_absolute_difference_in_changes_between_members_as_percent_of_their_mean_size": 4.9}, "PBEsol against r²SCAN+rVV10": {"on_each_member's_sign": {"agree": 4, "disagree": 0}, "on_each_pair's_order": {"agree": 6, "disagree": 0}, "mean_difference": 0.157, "mean_absolute_difference_as_percent_of_the_mean_size": 10.7, "mean_absolute_difference_in_changes_between_members_as_percent_of_their_mean_size": 6.6}, "LDA against r²SCAN+rVV10": {"on_each_member's_sign": {"agree": 4, "disagree": 0}, "on_each_pair's_order": {"agree": 6, "disagree": 0}, "mean_difference": -0.293, "mean_absolute_difference_as_percent_of_the_mean_size": 20.0, "mean_absolute_difference_in_changes_between_members_as_percent_of_their_mean_size": 11.3}, "one-shot HSE06 against r²SCAN+rVV10": {"on_each_member's_sign": {"agree": 4, "disagree": 0}, "on_each_pair's_order": {"agree": 6, "disagree": 0}, "mean_difference": 0.355, "mean_absolute_difference_as_percent_of_the_mean_size": 24.2, "mean_absolute_difference_in_changes_between_members_as_percent_of_their_mean_size": 8.8}, "HSE06 against r²SCAN+rVV10": {"on_each_member's_sign": {"agree": 4, "disagree": 0}, "on_each_pair's_order": {"agree": 6, "disagree": 0}, "mean_difference": 0.35, "mean_absolute_difference_as_percent_of_the_mean_size": 23.9, "mean_absolute_difference_in_changes_between_members_as_percent_of_their_mean_size": 8.8}}}, {"quantity": "the mean surface energy of its two faces, against free HF at 0 K, in J/m²", "methods_and_checks": ["Single points, in VASP unless another code is named, on r²SCAN+rVV10 structures that the learned potential PET-MAD searched, at 0 K with static nuclei. One-shot HSE06 is HSE06's energy and levels on r²SCAN+rVV10's orbitals, without self-consistency. It hasn't been checked against measurements. A search with twice the effort, from another seed, found a lower form, by over 0.02 J/m², in 3 of 34 films with an ending or moved ions that keep their phase. The largest gain was 0.09 J/m², or 8% of their mean surface energy. The records give the forms so found, but a film with no such start may have missed as much."], "members": [{"member": "1 × (HF taken up) on each face", "note": "The bare film that its change counts from is only metastable, 0.03 J/m² over one that has left the phase, in r²SCAN+rVV10.", "r²SCAN+rVV10": 0.221, "r²SCAN": 0.054, "PBEsol": 0.06, "LDA": 0.046, "one-shot HSE06": 0.056, "HSE06": 0.054}, {"member": "2 × (HF taken up) on each face", "note": "The bare film that its change counts from is only metastable, 0.03 J/m² over one that has left the phase, in r²SCAN+rVV10.", "r²SCAN+rVV10": -0.821, "r²SCAN": -0.909, "PBEsol": -0.803, "LDA": -1.037, "one-shot HSE06": -0.792, "HSE06": -0.797}], "agreement": {"margin": 0.02, "all methods": {"on_each_member's_sign": {"agree": 2, "disagree": 0}, "on_each_pair's_order": {"agree": 1, "disagree": 0}}, "r²SCAN against r²SCAN+rVV10": {"on_each_member's_sign": {"agree": 2, "disagree": 0}, "on_each_pair's_order": {"agree": 1, "disagree": 0}, "mean_difference": -0.128, "mean_absolute_difference_as_percent_of_the_mean_size": 24.5, "mean_absolute_difference_in_changes_between_members_as_percent_of_their_mean_size": 7.6}, "PBEsol against r²SCAN+rVV10": {"on_each_member's_sign": {"agree": 2, "disagree": 0}, "on_each_pair's_order": {"agree": 1, "disagree": 0}, "mean_difference": -0.0715, "mean_absolute_difference_as_percent_of_the_mean_size": 17.2, "mean_absolute_difference_in_changes_between_members_as_percent_of_their_mean_size": 17.2}, "LDA against r²SCAN+rVV10": {"on_each_member's_sign": {"agree": 2, "disagree": 0}, "on_each_pair's_order": {"agree": 1, "disagree": 0}, "mean_difference": -0.195, "mean_absolute_difference_as_percent_of_the_mean_size": 37.5, "mean_absolute_difference_in_changes_between_members_as_percent_of_their_mean_size": 3.9}, "one-shot HSE06 against r²SCAN+rVV10": {"on_each_member's_sign": {"agree": 2, "disagree": 0}, "on_each_pair's_order": {"agree": 1, "disagree": 0}, "mean_difference": -0.068, "mean_absolute_difference_as_percent_of_the_mean_size": 18.6, "mean_absolute_difference_in_changes_between_members_as_percent_of_their_mean_size": 18.6}, "HSE06 against r²SCAN+rVV10": {"on_each_member's_sign": {"agree": 2, "disagree": 0}, "on_each_pair's_order": {"agree": 1, "disagree": 0}, "mean_difference": -0.0715, "mean_absolute_difference_as_percent_of_the_mean_size": 18.3, "mean_absolute_difference_in_changes_between_members_as_percent_of_their_mean_size": 18.3}}}, {"quantity": "the film's energy over the compound's usual crystal, against free HF at 0 K, in meV per cation", "methods_and_checks": ["Single points, in VASP unless another code is named, on r²SCAN+rVV10 structures that the learned potential PET-MAD searched, at 0 K with static nuclei. One-shot HSE06 is HSE06's energy and levels on r²SCAN+rVV10's orbitals, without self-consistency. It hasn't been checked against measurements. A search with twice the effort, from another seed, found a lower form, by over 0.02 J/m², in 3 of 34 films with an ending or moved ions that keep their phase. The largest gain was 0.09 J/m², or 8% of their mean surface energy. The records give the forms so found, but a film with no such start may have missed as much."], "members": [{"member": "1 × (HF taken up) on each face", "note": "The bare film that its change counts from is only metastable, 0.03 J/m² over one that has left the phase, in r²SCAN+rVV10.", "r²SCAN+rVV10": 93.8, "r²SCAN": 64.4, "PBEsol": 68.2, "LDA": 52.3, "one-shot HSE06": 77.3, "HSE06": 77.0}, {"member": "2 × (HF taken up) on each face", "note": "The bare film that its change counts from is only metastable, 0.03 J/m² over one that has left the phase, in r²SCAN+rVV10.", "r²SCAN+rVV10": -185.0, "r²SCAN": -193.3, "PBEsol": -162.7, "LDA": -237.5, "one-shot HSE06": -149.6, "HSE06": -150.6}], "agreement": {"margin": 3.0, "all methods": {"on_each_member's_sign": {"agree": 2, "disagree": 0}, "on_each_pair's_order": {"agree": 1, "disagree": 0}}, "r²SCAN against r²SCAN+rVV10": {"on_each_member's_sign": {"agree": 2, "disagree": 0}, "on_each_pair's_order": {"agree": 1, "disagree": 0}, "mean_difference": -18.9, "mean_absolute_difference_as_percent_of_the_mean_size": 13.5, "mean_absolute_difference_in_changes_between_members_as_percent_of_their_mean_size": 7.6}, "PBEsol against r²SCAN+rVV10": {"on_each_member's_sign": {"agree": 2, "disagree": 0}, "on_each_pair's_order": {"agree": 1, "disagree": 0}, "mean_difference": -1.65, "mean_absolute_difference_as_percent_of_the_mean_size": 17.2, "mean_absolute_difference_in_changes_between_members_as_percent_of_their_mean_size": 17.2}, "LDA against r²SCAN+rVV10": {"on_each_member's_sign": {"agree": 2, "disagree": 0}, "on_each_pair's_order": {"agree": 1, "disagree": 0}, "mean_difference": -47.0, "mean_absolute_difference_as_percent_of_the_mean_size": 33.7, "mean_absolute_difference_in_changes_between_members_as_percent_of_their_mean_size": 3.9}, "one-shot HSE06 against r²SCAN+rVV10": {"on_each_member's_sign": {"agree": 2, "disagree": 0}, "on_each_pair's_order": {"agree": 1, "disagree": 0}, "mean_difference": 9.45, "mean_absolute_difference_as_percent_of_the_mean_size": 18.6, "mean_absolute_difference_in_changes_between_members_as_percent_of_their_mean_size": 18.6}, "HSE06 against r²SCAN+rVV10": {"on_each_member's_sign": {"agree": 2, "disagree": 0}, "on_each_pair's_order": {"agree": 1, "disagree": 0}, "mean_difference": 8.8, "mean_absolute_difference_as_percent_of_the_mean_size": 18.4, "mean_absolute_difference_in_changes_between_members_as_percent_of_their_mean_size": 18.4}}}, {"quantity": "the energy of the change from the bare film, against free HF at 0 K, in eV for each (HF taken up)", "methods_and_checks": ["Single points, in VASP unless another code is named, on r²SCAN+rVV10 structures that the learned potential PET-MAD searched, at 0 K with static nuclei. One-shot HSE06 is HSE06's energy and levels on r²SCAN+rVV10's orbitals, without self-consistency. It hasn't been checked against measurements. A search with twice the effort, from another seed, found a lower form, by over 0.02 J/m², in 3 of 34 films with an ending or moved ions that keep their phase. The largest gain was 0.09 J/m², or 8% of their mean surface energy. The records give the forms so found, but a film with no such start may have missed as much."], "members": [{"member": "1 × (HF taken up) on each face", "note": "The bare film that its change counts from is only metastable, 0.03 J/m² over one that has left the phase, in r²SCAN+rVV10.", "r²SCAN+rVV10": -2.482, "r²SCAN": -2.331, "PBEsol": -2.244, "LDA": -2.717, "one-shot HSE06": -2.115, "HSE06": -2.12}, {"member": "2 × (HF taken up) on each face", "note": "The bare film that its change counts from is only metastable, 0.03 J/m² over one that has left the phase, in r²SCAN+rVV10.", "r²SCAN+rVV10": -2.078, "r²SCAN": -1.939, "PBEsol": -1.815, "LDA": -2.228, "one-shot HSE06": -1.738, "HSE06": -1.743}], "agreement": {"margin": 0.03, "all methods": {"on_each_member's_sign": {"agree": 2, "disagree": 0}, "on_each_pair's_order": {"agree": 1, "disagree": 0}}, "r²SCAN against r²SCAN+rVV10": {"on_each_member's_sign": {"agree": 2, "disagree": 0}, "on_each_pair's_order": {"agree": 1, "disagree": 0}, "mean_difference": 0.145, "mean_absolute_difference_as_percent_of_the_mean_size": 6.4, "mean_absolute_difference_in_changes_between_members_as_percent_of_their_mean_size": 3.0}, "PBEsol against r²SCAN+rVV10": {"on_each_member's_sign": {"agree": 2, "disagree": 0}, "on_each_pair's_order": {"agree": 1, "disagree": 0}, "mean_difference": 0.25, "mean_absolute_difference_as_percent_of_the_mean_size": 11.0, "mean_absolute_difference_in_changes_between_members_as_percent_of_their_mean_size": 6.2}, "LDA against r²SCAN+rVV10": {"on_each_member's_sign": {"agree": 2, "disagree": 0}, "on_each_pair's_order": {"agree": 1, "disagree": 0}, "mean_difference": -0.193, "mean_absolute_difference_as_percent_of_the_mean_size": 8.4, "mean_absolute_difference_in_changes_between_members_as_percent_of_their_mean_size": 21.0}, "one-shot HSE06 against r²SCAN+rVV10": {"on_each_member's_sign": {"agree": 2, "disagree": 0}, "on_each_pair's_order": {"agree": 1, "disagree": 0}, "mean_difference": 0.353, "mean_absolute_difference_as_percent_of_the_mean_size": 15.5, "mean_absolute_difference_in_changes_between_members_as_percent_of_their_mean_size": 6.7}, "HSE06 against r²SCAN+rVV10": {"on_each_member's_sign": {"agree": 2, "disagree": 0}, "on_each_pair's_order": {"agree": 1, "disagree": 0}, "mean_difference": 0.348, "mean_absolute_difference_as_percent_of_the_mean_size": 15.3, "mean_absolute_difference_in_changes_between_members_as_percent_of_their_mean_size": 6.7}}}, {"quantity": "the mean surface energy of its two faces, against free HCl at 0 K, in J/m²", "methods_and_checks": ["Single points, in VASP unless another code is named, on r²SCAN+rVV10 structures that the learned potential PET-MAD searched, at 0 K with static nuclei. One-shot HSE06 is HSE06's energy and levels on r²SCAN+rVV10's orbitals, without self-consistency. It hasn't been checked against measurements. A search with twice the effort, from another seed, found a lower form, by over 0.02 J/m², in 3 of 34 films with an ending or moved ions that keep their phase. The largest gain was 0.09 J/m², or 8% of their mean surface energy. The records give the forms so found, but a film with no such start may have missed as much."], "members": [{"member": "1 × (HCl taken up) on each face", "note": "The bare film that its change counts from is only metastable, 0.03 J/m² over one that has left the phase, in r²SCAN+rVV10.", "r²SCAN+rVV10": 0.691, "r²SCAN": 0.573, "PBEsol": 0.473, "LDA": 0.443, "one-shot HSE06": 0.532, "HSE06": 0.529}, {"member": "2 × (HCl taken up) on each face", "note": "The bare film that its change counts from is only metastable, 0.03 J/m² over one that has left the phase, in r²SCAN+rVV10.", "r²SCAN+rVV10": -0.094, "r²SCAN": -0.07, "PBEsol": -0.122, "LDA": -0.419, "one-shot HSE06": -0.009, "HSE06": -0.013}], "agreement": {"margin": 0.02, "all methods": {"on_each_member's_sign": {"agree": 1, "disagree": 0, "too_close_to_tell": 1}, "on_each_pair's_order": {"agree": 1, "disagree": 0}}, "r²SCAN against r²SCAN+rVV10": {"on_each_member's_sign": {"agree": 2, "disagree": 0}, "on_each_pair's_order": {"agree": 1, "disagree": 0}, "mean_difference": -0.047, "mean_absolute_difference_as_percent_of_the_mean_size": 18.1, "mean_absolute_difference_in_changes_between_members_as_percent_of_their_mean_size": 18.1}, "PBEsol against r²SCAN+rVV10": {"on_each_member's_sign": {"agree": 2, "disagree": 0}, "on_each_pair's_order": {"agree": 1, "disagree": 0}, "mean_difference": -0.123, "mean_absolute_difference_as_percent_of_the_mean_size": 31.3, "mean_absolute_difference_in_changes_between_members_as_percent_of_their_mean_size": 24.2}, "LDA against r²SCAN+rVV10": {"on_each_member's_sign": {"agree": 2, "disagree": 0}, "on_each_pair's_order": {"agree": 1, "disagree": 0}, "mean_difference": -0.286, "mean_absolute_difference_as_percent_of_the_mean_size": 73.0, "mean_absolute_difference_in_changes_between_members_as_percent_of_their_mean_size": 9.8}, "one-shot HSE06 against r²SCAN+rVV10": {"on_each_member's_sign": {"agree": 1, "disagree": 0, "too_close_to_tell": 1}, "on_each_pair's_order": {"agree": 1, "disagree": 0}, "mean_difference": -0.037, "mean_absolute_difference_as_percent_of_the_mean_size": 31.1, "mean_absolute_difference_in_changes_between_members_as_percent_of_their_mean_size": 31.1}, "HSE06 against r²SCAN+rVV10": {"on_each_member's_sign": {"agree": 1, "disagree": 0, "too_close_to_tell": 1}, "on_each_pair's_order": {"agree": 1, "disagree": 0}, "mean_difference": -0.0405, "mean_absolute_difference_as_percent_of_the_mean_size": 31.0, "mean_absolute_difference_in_changes_between_members_as_percent_of_their_mean_size": 31.0}}}, {"quantity": "the film's energy over the compound's usual crystal, against free HCl at 0 K, in meV per cation", "methods_and_checks": ["Single points, in VASP unless another code is named, on r²SCAN+rVV10 structures that the learned potential PET-MAD searched, at 0 K with static nuclei. One-shot HSE06 is HSE06's energy and levels on r²SCAN+rVV10's orbitals, without self-consistency. It hasn't been checked against measurements. A search with twice the effort, from another seed, found a lower form, by over 0.02 J/m², in 3 of 34 films with an ending or moved ions that keep their phase. The largest gain was 0.09 J/m², or 8% of their mean surface energy. The records give the forms so found, but a film with no such start may have missed as much."], "members": [{"member": "1 × (HCl taken up) on each face", "note": "The bare film that its change counts from is only metastable, 0.03 J/m² over one that has left the phase, in r²SCAN+rVV10.", "r²SCAN+rVV10": 219.6, "r²SCAN": 203.4, "PBEsol": 178.8, "LDA": 158.7, "one-shot HSE06": 204.9, "HSE06": 204.4}, {"member": "2 × (HCl taken up) on each face", "note": "The bare film that its change counts from is only metastable, 0.03 J/m² over one that has left the phase, in r²SCAN+rVV10.", "r²SCAN+rVV10": 9.5, "r²SCAN": 31.2, "PBEsol": 19.5, "LDA": -72.2, "one-shot HSE06": 59.9, "HSE06": 59.2}], "agreement": {"margin": 3.0, "all methods": {"on_each_member's_sign": {"agree": 1, "disagree": 1}, "on_each_pair's_order": {"agree": 1, "disagree": 0}}, "r²SCAN against r²SCAN+rVV10": {"on_each_member's_sign": {"agree": 2, "disagree": 0}, "on_each_pair's_order": {"agree": 1, "disagree": 0}, "mean_difference": 2.75, "mean_absolute_difference_as_percent_of_the_mean_size": 16.5, "mean_absolute_difference_in_changes_between_members_as_percent_of_their_mean_size": 18.0}, "PBEsol against r²SCAN+rVV10": {"on_each_member's_sign": {"agree": 2, "disagree": 0}, "on_each_pair's_order": {"agree": 1, "disagree": 0}, "mean_difference": -15.4, "mean_absolute_difference_as_percent_of_the_mean_size": 22.2, "mean_absolute_difference_in_changes_between_members_as_percent_of_their_mean_size": 24.2}, "LDA against r²SCAN+rVV10": {"on_each_member's_sign": {"agree": 1, "disagree": 1}, "on_each_pair's_order": {"agree": 1, "disagree": 0}, "mean_difference": -71.3, "mean_absolute_difference_as_percent_of_the_mean_size": 62.2, "mean_absolute_difference_in_changes_between_members_as_percent_of_their_mean_size": 9.9}, "one-shot HSE06 against r²SCAN+rVV10": {"on_each_member's_sign": {"agree": 2, "disagree": 0}, "on_each_pair's_order": {"agree": 1, "disagree": 0}, "mean_difference": 17.9, "mean_absolute_difference_as_percent_of_the_mean_size": 28.4, "mean_absolute_difference_in_changes_between_members_as_percent_of_their_mean_size": 31.0}, "HSE06 against r²SCAN+rVV10": {"on_each_member's_sign": {"agree": 2, "disagree": 0}, "on_each_pair's_order": {"agree": 1, "disagree": 0}, "mean_difference": 17.3, "mean_absolute_difference_as_percent_of_the_mean_size": 28.3, "mean_absolute_difference_in_changes_between_members_as_percent_of_their_mean_size": 30.9}}}, {"quantity": "the energy of the change from the bare film, against free HCl at 0 K, in eV for each (HCl taken up)", "methods_and_checks": ["Single points, in VASP unless another code is named, on r²SCAN+rVV10 structures that the learned potential PET-MAD searched, at 0 K with static nuclei. One-shot HSE06 is HSE06's energy and levels on r²SCAN+rVV10's orbitals, without self-consistency. It hasn't been checked against measurements. A search with twice the effort, from another seed, found a lower form, by over 0.02 J/m², in 3 of 34 films with an ending or moved ions that keep their phase. The largest gain was 0.09 J/m², or 8% of their mean surface energy. The records give the forms so found, but a film with no such start may have missed as much."], "members": [{"member": "1 × (HCl taken up) on each face", "note": "The bare film that its change counts from is only metastable, 0.03 J/m² over one that has left the phase, in r²SCAN+rVV10.", "r²SCAN+rVV10": -1.728, "r²SCAN": -1.497, "PBEsol": -1.581, "LDA": -2.079, "one-shot HSE06": -1.35, "HSE06": -1.356}, {"member": "2 × (HCl taken up) on each face", "note": "The bare film that its change counts from is only metastable, 0.03 J/m² over one that has left the phase, in r²SCAN+rVV10.", "r²SCAN+rVV10": -1.494, "r²SCAN": -1.265, "PBEsol": -1.268, "LDA": -1.732, "one-shot HSE06": -1.11, "HSE06": -1.114}], "agreement": {"margin": 0.03, "all methods": {"on_each_member's_sign": {"agree": 2, "disagree": 0}, "on_each_pair's_order": {"agree": 1, "disagree": 0}}, "r²SCAN against r²SCAN+rVV10": {"on_each_member's_sign": {"agree": 2, "disagree": 0}, "on_each_pair's_order": {"agree": 1, "disagree": 0}, "mean_difference": 0.23, "mean_absolute_difference_as_percent_of_the_mean_size": 14.3, "mean_absolute_difference_in_changes_between_members_as_percent_of_their_mean_size": 0.9}, "PBEsol against r²SCAN+rVV10": {"on_each_member's_sign": {"agree": 2, "disagree": 0}, "on_each_pair's_order": {"agree": 1, "disagree": 0}, "mean_difference": 0.186, "mean_absolute_difference_as_percent_of_the_mean_size": 11.6, "mean_absolute_difference_in_changes_between_members_as_percent_of_their_mean_size": 33.8}, "LDA against r²SCAN+rVV10": {"on_each_member's_sign": {"agree": 2, "disagree": 0}, "on_each_pair's_order": {"agree": 1, "disagree": 0}, "mean_difference": -0.295, "mean_absolute_difference_as_percent_of_the_mean_size": 18.3, "mean_absolute_difference_in_changes_between_members_as_percent_of_their_mean_size": 48.3}, "one-shot HSE06 against r²SCAN+rVV10": {"on_each_member's_sign": {"agree": 2, "disagree": 0}, "on_each_pair's_order": {"agree": 1, "disagree": 0}, "mean_difference": 0.381, "mean_absolute_difference_as_percent_of_the_mean_size": 23.6, "mean_absolute_difference_in_changes_between_members_as_percent_of_their_mean_size": 2.6}, "HSE06 against r²SCAN+rVV10": {"on_each_member's_sign": {"agree": 2, "disagree": 0}, "on_each_pair's_order": {"agree": 1, "disagree": 0}, "mean_difference": 0.376, "mean_absolute_difference_as_percent_of_the_mean_size": 23.3, "mean_absolute_difference_in_changes_between_members_as_percent_of_their_mean_size": 3.4}}}, {"quantity": "the mean surface energy of its two faces, against free NH3 at 0 K, in J/m²", "methods_and_checks": ["Single points, in VASP unless another code is named, on r²SCAN+rVV10 structures that the learned potential PET-MAD searched, at 0 K with static nuclei. One-shot HSE06 is HSE06's energy and levels on r²SCAN+rVV10's orbitals, without self-consistency. r²SCAN+rVV10's adsorption energies of water, with no vibrations, against 10 heats measured on oxides' powders: 39% off on average (our mark is 25%), and 10 are too large in size; the changes between them are 59% off (mark 50%), and 26 of 33 go the right way. This missed our marks. r²SCAN+rVV10's adsorption energies of water and ammonia, with no vibrations, against 6 from thermal desorption off single faces of TiO2 and MgO: 24% off on average (our mark is 25%), and 5 are too large in size; the changes between them are 40% off (mark 50%), and 6 of 6 go the right way. This met our marks. r²SCAN+rVV10's surface energies with water, against 7 measured on powders: 62% off on average (our mark is 25%), and 0 are too large in size; the changes between them are 92% off (mark 50%), and 13 of 17 go the right way. This missed our marks. A search with twice the effort, from another seed, found a lower form, by over 0.02 J/m², in 3 of 34 films with an ending or moved ions that keep their phase. The largest gain was 0.09 J/m², or 8% of their mean surface energy. The records give the forms so found, but a film with no such start may have missed as much."], "members": [{"member": "1 × (NH3 taken up) on each face", "note": "A film that we count as having left this phase is 0.08 J/m² lower in r²SCAN+rVV10. The bare film that its change counts from is only metastable, 0.03 J/m² over one that has left the phase, in r²SCAN+rVV10.", "r²SCAN+rVV10": 0.977, "r²SCAN": 0.853, "PBEsol": 0.729, "LDA": 0.671, "one-shot HSE06": 0.817, "HSE06": 0.814}, {"member": "2 × (NH3 taken up) on each face", "note": "The first empty level of the film lies so near the vacuum's that it may be a state of the vacuum. The bare film that its change counts from is only metastable, 0.03 J/m² over one that has left the phase, in r²SCAN+rVV10.", "r²SCAN+rVV10": 0.523, "r²SCAN": 0.482, "PBEsol": 0.41, "LDA": 0.206, "one-shot HSE06": 0.564, "HSE06": 0.561}], "agreement": {"margin": 0.02, "all methods": {"on_each_member's_sign": {"agree": 2, "disagree": 0}, "on_each_pair's_order": {"agree": 1, "disagree": 0}}, "r²SCAN against r²SCAN+rVV10": {"on_each_member's_sign": {"agree": 2, "disagree": 0}, "on_each_pair's_order": {"agree": 1, "disagree": 0}, "mean_difference": -0.0825, "mean_absolute_difference_as_percent_of_the_mean_size": 11.0, "mean_absolute_difference_in_changes_between_members_as_percent_of_their_mean_size": 18.3}, "PBEsol against r²SCAN+rVV10": {"on_each_member's_sign": {"agree": 2, "disagree": 0}, "on_each_pair's_order": {"agree": 1, "disagree": 0}, "mean_difference": -0.181, "mean_absolute_difference_as_percent_of_the_mean_size": 24.1, "mean_absolute_difference_in_changes_between_members_as_percent_of_their_mean_size": 29.7}, "LDA against r²SCAN+rVV10": {"on_each_member's_sign": {"agree": 2, "disagree": 0}, "on_each_pair's_order": {"agree": 1, "disagree": 0}, "mean_difference": -0.311, "mean_absolute_difference_as_percent_of_the_mean_size": 41.5, "mean_absolute_difference_in_changes_between_members_as_percent_of_their_mean_size": 2.4}, "one-shot HSE06 against r²SCAN+rVV10": {"on_each_member's_sign": {"agree": 2, "disagree": 0}, "on_each_pair's_order": {"agree": 1, "disagree": 0}, "mean_difference": -0.0595, "mean_absolute_difference_as_percent_of_the_mean_size": 13.4, "mean_absolute_difference_in_changes_between_members_as_percent_of_their_mean_size": 44.3}, "HSE06 against r²SCAN+rVV10": {"on_each_member's_sign": {"agree": 2, "disagree": 0}, "on_each_pair's_order": {"agree": 1, "disagree": 0}, "mean_difference": -0.0625, "mean_absolute_difference_as_percent_of_the_mean_size": 13.4, "mean_absolute_difference_in_changes_between_members_as_percent_of_their_mean_size": 44.3}}}, {"quantity": "the film's energy over the compound's usual crystal, against free NH3 at 0 K, in meV per cation", "methods_and_checks": ["Single points, in VASP unless another code is named, on r²SCAN+rVV10 structures that the learned potential PET-MAD searched, at 0 K with static nuclei. One-shot HSE06 is HSE06's energy and levels on r²SCAN+rVV10's orbitals, without self-consistency. r²SCAN+rVV10's adsorption energies of water, with no vibrations, against 10 heats measured on oxides' powders: 39% off on average (our mark is 25%), and 10 are too large in size; the changes between them are 59% off (mark 50%), and 26 of 33 go the right way. This missed our marks. r²SCAN+rVV10's adsorption energies of water and ammonia, with no vibrations, against 6 from thermal desorption off single faces of TiO2 and MgO: 24% off on average (our mark is 25%), and 5 are too large in size; the changes between them are 40% off (mark 50%), and 6 of 6 go the right way. This met our marks. r²SCAN+rVV10's surface energies with water, against 7 measured on powders: 62% off on average (our mark is 25%), and 0 are too large in size; the changes between them are 92% off (mark 50%), and 13 of 17 go the right way. This missed our marks. A search with twice the effort, from another seed, found a lower form, by over 0.02 J/m², in 3 of 34 films with an ending or moved ions that keep their phase. The largest gain was 0.09 J/m², or 8% of their mean surface energy. The records give the forms so found, but a film with no such start may have missed as much."], "members": [{"member": "1 × (NH3 taken up) on each face", "note": "A film that we count as having left this phase is 0.08 J/m² lower in r²SCAN+rVV10. The bare film that its change counts from is only metastable, 0.03 J/m² over one that has left the phase, in r²SCAN+rVV10.", "r²SCAN+rVV10": 296.5, "r²SCAN": 278.2, "PBEsol": 247.4, "LDA": 219.8, "one-shot HSE06": 281.0, "HSE06": 280.5}, {"member": "2 × (NH3 taken up) on each face", "note": "The first empty level of the film lies so near the vacuum's that it may be a state of the vacuum. The bare film that its change counts from is only metastable, 0.03 J/m² over one that has left the phase, in r²SCAN+rVV10.", "r²SCAN+rVV10": 174.7, "r²SCAN": 179.0, "PBEsol": 162.0, "LDA": 95.2, "one-shot HSE06": 213.3, "HSE06": 212.8}], "agreement": {"margin": 3.0, "all methods": {"on_each_member's_sign": {"agree": 2, "disagree": 0}, "on_each_pair's_order": {"agree": 1, "disagree": 0}}, "r²SCAN against r²SCAN+rVV10": {"on_each_member's_sign": {"agree": 2, "disagree": 0}, "on_each_pair's_order": {"agree": 1, "disagree": 0}, "mean_difference": -7.0, "mean_absolute_difference_as_percent_of_the_mean_size": 4.8, "mean_absolute_difference_in_changes_between_members_as_percent_of_their_mean_size": 18.6}, "PBEsol against r²SCAN+rVV10": {"on_each_member's_sign": {"agree": 2, "disagree": 0}, "on_each_pair's_order": {"agree": 1, "disagree": 0}, "mean_difference": -30.9, "mean_absolute_difference_as_percent_of_the_mean_size": 13.1, "mean_absolute_difference_in_changes_between_members_as_percent_of_their_mean_size": 29.9}, "LDA against r²SCAN+rVV10": {"on_each_member's_sign": {"agree": 2, "disagree": 0}, "on_each_pair's_order": {"agree": 1, "disagree": 0}, "mean_difference": -78.1, "mean_absolute_difference_as_percent_of_the_mean_size": 33.1, "mean_absolute_difference_in_changes_between_members_as_percent_of_their_mean_size": 2.3}, "one-shot HSE06 against r²SCAN+rVV10": {"on_each_member's_sign": {"agree": 2, "disagree": 0}, "on_each_pair's_order": {"agree": 1, "disagree": 0}, "mean_difference": 11.6, "mean_absolute_difference_as_percent_of_the_mean_size": 11.5, "mean_absolute_difference_in_changes_between_members_as_percent_of_their_mean_size": 44.4}, "HSE06 against r²SCAN+rVV10": {"on_each_member's_sign": {"agree": 2, "disagree": 0}, "on_each_pair's_order": {"agree": 1, "disagree": 0}, "mean_difference": 11.1, "mean_absolute_difference_as_percent_of_the_mean_size": 11.5, "mean_absolute_difference_in_changes_between_members_as_percent_of_their_mean_size": 44.4}}}, {"quantity": "the energy of the change from the bare film, against free NH3 at 0 K, in eV for each (NH3 taken up)", "methods_and_checks": ["Single points, in VASP unless another code is named, on r²SCAN+rVV10 structures that the learned potential PET-MAD searched, at 0 K with static nuclei. One-shot HSE06 is HSE06's energy and levels on r²SCAN+rVV10's orbitals, without self-consistency. r²SCAN+rVV10's adsorption energies of water, with no vibrations, against 10 heats measured on oxides' powders: 39% off on average (our mark is 25%), and 10 are too large in size; the changes between them are 59% off (mark 50%), and 26 of 33 go the right way. This missed our marks. r²SCAN+rVV10's adsorption energies of water and ammonia, with no vibrations, against 6 from thermal desorption off single faces of TiO2 and MgO: 24% off on average (our mark is 25%), and 5 are too large in size; the changes between them are 40% off (mark 50%), and 6 of 6 go the right way. This met our marks. r²SCAN+rVV10's surface energies with water, against 7 measured on powders: 62% off on average (our mark is 25%), and 0 are too large in size; the changes between them are 92% off (mark 50%), and 13 of 17 go the right way. This missed our marks. A search with twice the effort, from another seed, found a lower form, by over 0.02 J/m², in 3 of 34 films with an ending or moved ions that keep their phase. The largest gain was 0.09 J/m², or 8% of their mean surface energy. The records give the forms so found, but a film with no such start may have missed as much."], "members": [{"member": "1 × (NH3 taken up) on each face", "note": "A film that we count as having left this phase is 0.08 J/m² lower in r²SCAN+rVV10. The bare film that its change counts from is only metastable, 0.03 J/m² over one that has left the phase, in r²SCAN+rVV10.", "r²SCAN+rVV10": -1.267, "r²SCAN": -1.048, "PBEsol": -1.17, "LDA": -1.712, "one-shot HSE06": -0.893, "HSE06": -0.899}, {"member": "2 × (NH3 taken up) on each face", "note": "The first empty level of the film lies so near the vacuum's that it may be a state of the vacuum. The bare film that its change counts from is only metastable, 0.03 J/m² over one that has left the phase, in r²SCAN+rVV10.", "r²SCAN+rVV10": -0.999, "r²SCAN": -0.822, "PBEsol": -0.841, "LDA": -1.23, "one-shot HSE06": -0.65, "HSE06": -0.653}], "agreement": {"margin": 0.03, "all methods": {"on_each_member's_sign": {"agree": 2, "disagree": 0}, "on_each_pair's_order": {"agree": 1, "disagree": 0}}, "r²SCAN against r²SCAN+rVV10": {"on_each_member's_sign": {"agree": 2, "disagree": 0}, "on_each_pair's_order": {"agree": 1, "disagree": 0}, "mean_difference": 0.198, "mean_absolute_difference_as_percent_of_the_mean_size": 17.5, "mean_absolute_difference_in_changes_between_members_as_percent_of_their_mean_size": 15.7}, "PBEsol against r²SCAN+rVV10": {"on_each_member's_sign": {"agree": 2, "disagree": 0}, "on_each_pair's_order": {"agree": 1, "disagree": 0}, "mean_difference": 0.128, "mean_absolute_difference_as_percent_of_the_mean_size": 11.3, "mean_absolute_difference_in_changes_between_members_as_percent_of_their_mean_size": 22.8}, "LDA against r²SCAN+rVV10": {"on_each_member's_sign": {"agree": 2, "disagree": 0}, "on_each_pair's_order": {"agree": 1, "disagree": 0}, "mean_difference": -0.338, "mean_absolute_difference_as_percent_of_the_mean_size": 29.8, "mean_absolute_difference_in_changes_between_members_as_percent_of_their_mean_size": 79.9}, "one-shot HSE06 against r²SCAN+rVV10": {"on_each_member's_sign": {"agree": 2, "disagree": 0}, "on_each_pair's_order": {"agree": 1, "disagree": 0}, "mean_difference": 0.361, "mean_absolute_difference_as_percent_of_the_mean_size": 31.9, "mean_absolute_difference_in_changes_between_members_as_percent_of_their_mean_size": 9.3}, "HSE06 against r²SCAN+rVV10": {"on_each_member's_sign": {"agree": 2, "disagree": 0}, "on_each_pair's_order": {"agree": 1, "disagree": 0}, "mean_difference": 0.357, "mean_absolute_difference_as_percent_of_the_mean_size": 31.5, "mean_absolute_difference_in_changes_between_members_as_percent_of_their_mean_size": 8.2}}}, {"quantity": "the mean surface energy of its two faces, against free HF and H2O at 0 K, in J/m²", "methods_and_checks": ["Single points, in VASP unless another code is named, on r²SCAN+rVV10 structures that the learned potential PET-MAD searched, at 0 K with static nuclei. One-shot HSE06 is HSE06's energy and levels on r²SCAN+rVV10's orbitals, without self-consistency. It hasn't been checked against measurements. A search with twice the effort, from another seed, found a lower form, by over 0.02 J/m², in 3 of 34 films with an ending or moved ions that keep their phase. The largest gain was 0.09 J/m², or 8% of their mean surface energy. The records give the forms so found, but a film with no such start may have missed as much."], "members": [{"member": "1 × (O replaced by 2 F) on each face", "note": "The bare film that its change counts from is only metastable, 0.03 J/m² over one that has left the phase, in r²SCAN+rVV10.", "r²SCAN+rVV10": 0.07, "r²SCAN": -0.126, "PBEsol": -0.047, "LDA": -0.008, "one-shot HSE06": -0.122, "HSE06": -0.125}, {"member": "2 × (O replaced by 2 F) on each face", "note": "The bare film that its change counts from is only metastable, 0.03 J/m² over one that has left the phase, in r²SCAN+rVV10.", "r²SCAN+rVV10": -1.098, "r²SCAN": -1.239, "PBEsol": -1.035, "LDA": -1.159, "one-shot HSE06": -1.099, "HSE06": -1.105}], "agreement": {"margin": 0.02, "all methods": {"on_each_member's_sign": {"agree": 1, "disagree": 1}, "on_each_pair's_order": {"agree": 1, "disagree": 0}}, "r²SCAN against r²SCAN+rVV10": {"on_each_member's_sign": {"agree": 1, "disagree": 1}, "on_each_pair's_order": {"agree": 1, "disagree": 0}, "mean_difference": -0.169, "mean_absolute_difference_as_percent_of_the_mean_size": 28.9, "mean_absolute_difference_in_changes_between_members_as_percent_of_their_mean_size": 4.7}, "PBEsol against r²SCAN+rVV10": {"on_each_member's_sign": {"agree": 1, "disagree": 1}, "on_each_pair's_order": {"agree": 1, "disagree": 0}, "mean_difference": -0.027, "mean_absolute_difference_as_percent_of_the_mean_size": 15.4, "mean_absolute_difference_in_changes_between_members_as_percent_of_their_mean_size": 15.4}, "LDA against r²SCAN+rVV10": {"on_each_member's_sign": {"agree": 1, "disagree": 0, "too_close_to_tell": 1}, "on_each_pair's_order": {"agree": 1, "disagree": 0}, "mean_difference": -0.0695, "mean_absolute_difference_as_percent_of_the_mean_size": 11.9, "mean_absolute_difference_in_changes_between_members_as_percent_of_their_mean_size": 1.5}, "one-shot HSE06 against r²SCAN+rVV10": {"on_each_member's_sign": {"agree": 1, "disagree": 1}, "on_each_pair's_order": {"agree": 1, "disagree": 0}, "mean_difference": -0.0965, "mean_absolute_difference_as_percent_of_the_mean_size": 16.5, "mean_absolute_difference_in_changes_between_members_as_percent_of_their_mean_size": 16.4}, "HSE06 against r²SCAN+rVV10": {"on_each_member's_sign": {"agree": 1, "disagree": 1}, "on_each_pair's_order": {"agree": 1, "disagree": 0}, "mean_difference": -0.101, "mean_absolute_difference_as_percent_of_the_mean_size": 17.3, "mean_absolute_difference_in_changes_between_members_as_percent_of_their_mean_size": 16.1}}}, {"quantity": "the film's energy over the compound's usual crystal, against free HF and H2O at 0 K, in meV per cation", "methods_and_checks": ["Single points, in VASP unless another code is named, on r²SCAN+rVV10 structures that the learned potential PET-MAD searched, at 0 K with static nuclei. One-shot HSE06 is HSE06's energy and levels on r²SCAN+rVV10's orbitals, without self-consistency. It hasn't been checked against measurements. A search with twice the effort, from another seed, found a lower form, by over 0.02 J/m², in 3 of 34 films with an ending or moved ions that keep their phase. The largest gain was 0.09 J/m², or 8% of their mean surface energy. The records give the forms so found, but a film with no such start may have missed as much."], "members": [{"member": "1 × (O replaced by 2 F) on each face", "note": "The bare film that its change counts from is only metastable, 0.03 J/m² over one that has left the phase, in r²SCAN+rVV10.", "r²SCAN+rVV10": 53.4, "r²SCAN": 16.3, "PBEsol": 39.6, "LDA": 37.9, "one-shot HSE06": 29.6, "HSE06": 29.2}, {"member": "2 × (O replaced by 2 F) on each face", "note": "The bare film that its change counts from is only metastable, 0.03 J/m² over one that has left the phase, in r²SCAN+rVV10.", "r²SCAN+rVV10": -259.3, "r²SCAN": -281.8, "PBEsol": -224.8, "LDA": -270.2, "one-shot HSE06": -231.9, "HSE06": -233.2}], "agreement": {"margin": 3.0, "all methods": {"on_each_member's_sign": {"agree": 2, "disagree": 0}, "on_each_pair's_order": {"agree": 1, "disagree": 0}}, "r²SCAN against r²SCAN+rVV10": {"on_each_member's_sign": {"agree": 2, "disagree": 0}, "on_each_pair's_order": {"agree": 1, "disagree": 0}, "mean_difference": -29.8, "mean_absolute_difference_as_percent_of_the_mean_size": 19.1, "mean_absolute_difference_in_changes_between_members_as_percent_of_their_mean_size": 4.7}, "PBEsol against r²SCAN+rVV10": {"on_each_member's_sign": {"agree": 2, "disagree": 0}, "on_each_pair's_order": {"agree": 1, "disagree": 0}, "mean_difference": 10.4, "mean_absolute_difference_as_percent_of_the_mean_size": 15.4, "mean_absolute_difference_in_changes_between_members_as_percent_of_their_mean_size": 15.4}, "LDA against r²SCAN+rVV10": {"on_each_member's_sign": {"agree": 2, "disagree": 0}, "on_each_pair's_order": {"agree": 1, "disagree": 0}, "mean_difference": -13.2, "mean_absolute_difference_as_percent_of_the_mean_size": 8.4, "mean_absolute_difference_in_changes_between_members_as_percent_of_their_mean_size": 1.5}, "one-shot HSE06 against r²SCAN+rVV10": {"on_each_member's_sign": {"agree": 2, "disagree": 0}, "on_each_pair's_order": {"agree": 1, "disagree": 0}, "mean_difference": 1.8, "mean_absolute_difference_as_percent_of_the_mean_size": 16.4, "mean_absolute_difference_in_changes_between_members_as_percent_of_their_mean_size": 16.4}, "HSE06 against r²SCAN+rVV10": {"on_each_member's_sign": {"agree": 2, "disagree": 0}, "on_each_pair's_order": {"agree": 1, "disagree": 0}, "mean_difference": 0.95, "mean_absolute_difference_as_percent_of_the_mean_size": 16.1, "mean_absolute_difference_in_changes_between_members_as_percent_of_their_mean_size": 16.1}}}, {"quantity": "the energy of the change from the bare film, against free HF and H2O at 0 K, in eV for each (O replaced by 2 F)", "methods_and_checks": ["Single points, in VASP unless another code is named, on r²SCAN+rVV10 structures that the learned potential PET-MAD searched, at 0 K with static nuclei. One-shot HSE06 is HSE06's energy and levels on r²SCAN+rVV10's orbitals, without self-consistency. It hasn't been checked against measurements. A search with twice the effort, from another seed, found a lower form, by over 0.02 J/m², in 3 of 34 films with an ending or moved ions that keep their phase. The largest gain was 0.09 J/m², or 8% of their mean surface energy. The records give the forms so found, but a film with no such start may have missed as much."], "members": [{"member": "1 × (O replaced by 2 F) on each face", "note": "The bare film that its change counts from is only metastable, 0.03 J/m² over one that has left the phase, in r²SCAN+rVV10.", "r²SCAN+rVV10": -2.725, "r²SCAN": -2.619, "PBEsol": -2.416, "LDA": -2.804, "one-shot HSE06": -2.401, "HSE06": -2.407}, {"member": "2 × (O replaced by 2 F) on each face", "note": "The bare film that its change counts from is only metastable, 0.03 J/m² over one that has left the phase, in r²SCAN+rVV10.", "r²SCAN+rVV10": -2.301, "r²SCAN": -2.204, "PBEsol": -2.001, "LDA": -2.326, "one-shot HSE06": -1.985, "HSE06": -1.991}], "agreement": {"margin": 0.03, "all methods": {"on_each_member's_sign": {"agree": 2, "disagree": 0}, "on_each_pair's_order": {"agree": 1, "disagree": 0}}, "r²SCAN against r²SCAN+rVV10": {"on_each_member's_sign": {"agree": 2, "disagree": 0}, "on_each_pair's_order": {"agree": 1, "disagree": 0}, "mean_difference": 0.101, "mean_absolute_difference_as_percent_of_the_mean_size": 4.0, "mean_absolute_difference_in_changes_between_members_as_percent_of_their_mean_size": 2.1}, "PBEsol against r²SCAN+rVV10": {"on_each_member's_sign": {"agree": 2, "disagree": 0}, "on_each_pair's_order": {"agree": 1, "disagree": 0}, "mean_difference": 0.305, "mean_absolute_difference_as_percent_of_the_mean_size": 12.1, "mean_absolute_difference_in_changes_between_members_as_percent_of_their_mean_size": 2.1}, "LDA against r²SCAN+rVV10": {"on_each_member's_sign": {"agree": 2, "disagree": 0}, "on_each_pair's_order": {"agree": 1, "disagree": 0}, "mean_difference": -0.052, "mean_absolute_difference_as_percent_of_the_mean_size": 2.1, "mean_absolute_difference_in_changes_between_members_as_percent_of_their_mean_size": 12.7}, "one-shot HSE06 against r²SCAN+rVV10": {"on_each_member's_sign": {"agree": 2, "disagree": 0}, "on_each_pair's_order": {"agree": 1, "disagree": 0}, "mean_difference": 0.32, "mean_absolute_difference_as_percent_of_the_mean_size": 12.7, "mean_absolute_difference_in_changes_between_members_as_percent_of_their_mean_size": 1.9}, "HSE06 against r²SCAN+rVV10": {"on_each_member's_sign": {"agree": 2, "disagree": 0}, "on_each_pair's_order": {"agree": 1, "disagree": 0}, "mean_difference": 0.314, "mean_absolute_difference_as_percent_of_the_mean_size": 12.5, "mean_absolute_difference_in_changes_between_members_as_percent_of_their_mean_size": 1.9}}}, {"quantity": "the mean surface energy of its two faces, against free NH3 and H2O at 0 K, in J/m²", "methods_and_checks": ["Single points, in VASP unless another code is named, on r²SCAN+rVV10 structures that the learned potential PET-MAD searched, at 0 K with static nuclei. One-shot HSE06 is HSE06's energy and levels on r²SCAN+rVV10's orbitals, without self-consistency. It hasn't been checked against measurements. A search with twice the effort, from another seed, found a lower form, by over 0.02 J/m², in 3 of 34 films with an ending or moved ions that keep their phase. The largest gain was 0.09 J/m², or 8% of their mean surface energy. The records give the forms so found, but a film with no such start may have missed as much."], "members": [{"member": "1 × (O replaced by NH) on each face", "note": "The bare film that its change counts from is only metastable, 0.03 J/m² over one that has left the phase, in r²SCAN+rVV10.", "r²SCAN+rVV10": 2.446, "r²SCAN": 2.21, "PBEsol": 2.109, "LDA": 2.367, "one-shot HSE06": 2.035, "HSE06": 2.039}, {"member": "2 × (O replaced by NH) on each face", "note": "The bare film that its change counts from is only metastable, 0.03 J/m² over one that has left the phase, in r²SCAN+rVV10.", "r²SCAN+rVV10": 3.144, "r²SCAN": 2.933, "PBEsol": 2.689, "LDA": 2.942, "one-shot HSE06": 2.668, "HSE06": 2.671}, {"member": "1 × (3 O replaced by 2 N) on each face", "note": "The bare film that its change counts from is only metastable, 0.03 J/m² over one that has left the phase, in r²SCAN+rVV10.", "r²SCAN+rVV10": 5.143, "r²SCAN": 4.835, "PBEsol": 4.416, "LDA": 4.924, "one-shot HSE06": 4.409, "HSE06": 4.413}], "agreement": {"margin": 0.02, "all methods": {"on_each_member's_sign": {"agree": 3, "disagree": 0}, "on_each_pair's_order": {"agree": 3, "disagree": 0}}, "r²SCAN against r²SCAN+rVV10": {"on_each_member's_sign": {"agree": 3, "disagree": 0}, "on_each_pair's_order": {"agree": 3, "disagree": 0}, "mean_difference": -0.252, "mean_absolute_difference_as_percent_of_the_mean_size": 7.0, "mean_absolute_difference_in_changes_between_members_as_percent_of_their_mean_size": 3.6}, "PBEsol against r²SCAN+rVV10": {"on_each_member's_sign": {"agree": 3, "disagree": 0}, "on_each_pair's_order": {"agree": 3, "disagree": 0}, "mean_difference": -0.506, "mean_absolute_difference_as_percent_of_the_mean_size": 14.2, "mean_absolute_difference_in_changes_between_members_as_percent_of_their_mean_size": 14.5}, "LDA against r²SCAN+rVV10": {"on_each_member's_sign": {"agree": 3, "disagree": 0}, "on_each_pair's_order": {"agree": 3, "disagree": 0}, "mean_difference": -0.167, "mean_absolute_difference_as_percent_of_the_mean_size": 4.7, "mean_absolute_difference_in_changes_between_members_as_percent_of_their_mean_size": 5.2}, "one-shot HSE06 against r²SCAN+rVV10": {"on_each_member's_sign": {"agree": 3, "disagree": 0}, "on_each_pair's_order": {"agree": 3, "disagree": 0}, "mean_difference": -0.54, "mean_absolute_difference_as_percent_of_the_mean_size": 15.1, "mean_absolute_difference_in_changes_between_members_as_percent_of_their_mean_size": 12.0}, "HSE06 against r²SCAN+rVV10": {"on_each_member's_sign": {"agree": 3, "disagree": 0}, "on_each_pair's_order": {"agree": 3, "disagree": 0}, "mean_difference": -0.537, "mean_absolute_difference_as_percent_of_the_mean_size": 15.0, "mean_absolute_difference_in_changes_between_members_as_percent_of_their_mean_size": 12.0}}}, {"quantity": "the film's energy over the compound's usual crystal, against free NH3 and H2O at 0 K, in meV per cation", "methods_and_checks": ["Single points, in VASP unless another code is named, on r²SCAN+rVV10 structures that the learned potential PET-MAD searched, at 0 K with static nuclei. One-shot HSE06 is HSE06's energy and levels on r²SCAN+rVV10's orbitals, without self-consistency. It hasn't been checked against measurements. A search with twice the effort, from another seed, found a lower form, by over 0.02 J/m², in 3 of 34 films with an ending or moved ions that keep their phase. The largest gain was 0.09 J/m², or 8% of their mean surface energy. The records give the forms so found, but a film with no such start may have missed as much."], "members": [{"member": "1 × (O replaced by NH) on each face", "note": "The bare film that its change counts from is only metastable, 0.03 J/m² over one that has left the phase, in r²SCAN+rVV10.", "r²SCAN+rVV10": 689.8, "r²SCAN": 641.8, "PBEsol": 617.0, "LDA": 673.8, "one-shot HSE06": 607.3, "HSE06": 608.5}, {"member": "2 × (O replaced by NH) on each face", "note": "The bare film that its change counts from is only metastable, 0.03 J/m² over one that has left the phase, in r²SCAN+rVV10.", "r²SCAN+rVV10": 876.5, "r²SCAN": 835.3, "PBEsol": 772.3, "LDA": 827.8, "one-shot HSE06": 776.8, "HSE06": 777.8}, {"member": "1 × (3 O replaced by 2 N) on each face", "note": "The bare film that its change counts from is only metastable, 0.03 J/m² over one that has left the phase, in r²SCAN+rVV10.", "r²SCAN+rVV10": 1411.8, "r²SCAN": 1344.6, "PBEsol": 1234.8, "LDA": 1358.5, "one-shot HSE06": 1242.9, "HSE06": 1244.3}], "agreement": {"margin": 3.0, "all methods": {"on_each_member's_sign": {"agree": 3, "disagree": 0}, "on_each_pair's_order": {"agree": 3, "disagree": 0}}, "r²SCAN against r²SCAN+rVV10": {"on_each_member's_sign": {"agree": 3, "disagree": 0}, "on_each_pair's_order": {"agree": 3, "disagree": 0}, "mean_difference": -52.1, "mean_absolute_difference_as_percent_of_the_mean_size": 5.3, "mean_absolute_difference_in_changes_between_members_as_percent_of_their_mean_size": 3.6}, "PBEsol against r²SCAN+rVV10": {"on_each_member's_sign": {"agree": 3, "disagree": 0}, "on_each_pair's_order": {"agree": 3, "disagree": 0}, "mean_difference": -118.0, "mean_absolute_difference_as_percent_of_the_mean_size": 11.9, "mean_absolute_difference_in_changes_between_members_as_percent_of_their_mean_size": 14.4}, "LDA against r²SCAN+rVV10": {"on_each_member's_sign": {"agree": 3, "disagree": 0}, "on_each_pair's_order": {"agree": 3, "disagree": 0}, "mean_difference": -39.3, "mean_absolute_difference_as_percent_of_the_mean_size": 4.0, "mean_absolute_difference_in_changes_between_members_as_percent_of_their_mean_size": 5.2}, "one-shot HSE06 against r²SCAN+rVV10": {"on_each_member's_sign": {"agree": 3, "disagree": 0}, "on_each_pair's_order": {"agree": 3, "disagree": 0}, "mean_difference": -117.0, "mean_absolute_difference_as_percent_of_the_mean_size": 11.8, "mean_absolute_difference_in_changes_between_members_as_percent_of_their_mean_size": 12.0}, "HSE06 against r²SCAN+rVV10": {"on_each_member's_sign": {"agree": 3, "disagree": 0}, "on_each_pair's_order": {"agree": 3, "disagree": 0}, "mean_difference": -116.0, "mean_absolute_difference_as_percent_of_the_mean_size": 11.7, "mean_absolute_difference_in_changes_between_members_as_percent_of_their_mean_size": 11.9}}}, {"quantity": "the energy of the change from the bare film, against free NH3 and H2O at 0 K, in eV for each (O replaced by NH)", "methods_and_checks": ["Single points, in VASP unless another code is named, on r²SCAN+rVV10 structures that the learned potential PET-MAD searched, at 0 K with static nuclei. One-shot HSE06 is HSE06's energy and levels on r²SCAN+rVV10's orbitals, without self-consistency. It hasn't been checked against measurements. A search with twice the effort, from another seed, found a lower form, by over 0.02 J/m², in 3 of 34 films with an ending or moved ions that keep their phase. The largest gain was 0.09 J/m², or 8% of their mean surface energy. The records give the forms so found, but a film with no such start may have missed as much."], "members": [{"member": "1 × (O replaced by NH) on each face", "note": "The bare film that its change counts from is only metastable, 0.03 J/m² over one that has left the phase, in r²SCAN+rVV10.", "r²SCAN+rVV10": 1.093, "r²SCAN": 1.133, "PBEsol": 1.048, "LDA": 1.012, "one-shot HSE06": 1.065, "HSE06": 1.069}, {"member": "2 × (O replaced by NH) on each face", "note": "The bare film that its change counts from is only metastable, 0.03 J/m² over one that has left the phase, in r²SCAN+rVV10.", "r²SCAN+rVV10": 1.107, "r²SCAN": 1.147, "PBEsol": 0.99, "LDA": 0.968, "one-shot HSE06": 1.041, "HSE06": 1.042}], "agreement": {"margin": 0.03, "all methods": {"on_each_member's_sign": {"agree": 2, "disagree": 0}, "on_each_pair's_order": {"agree": 0, "disagree": 0, "too_close_to_tell": 1}}, "r²SCAN against r²SCAN+rVV10": {"on_each_member's_sign": {"agree": 2, "disagree": 0}, "on_each_pair's_order": {"agree": 0, "disagree": 0, "too_close_to_tell": 1}, "mean_difference": 0.04, "mean_absolute_difference_as_percent_of_the_mean_size": 3.6, "mean_absolute_difference_in_changes_between_members_as_percent_of_their_mean_size": null}, "PBEsol against r²SCAN+rVV10": {"on_each_member's_sign": {"agree": 2, "disagree": 0}, "on_each_pair's_order": {"agree": 0, "disagree": 0, "too_close_to_tell": 1}, "mean_difference": -0.081, "mean_absolute_difference_as_percent_of_the_mean_size": 7.4, "mean_absolute_difference_in_changes_between_members_as_percent_of_their_mean_size": null}, "LDA against r²SCAN+rVV10": {"on_each_member's_sign": {"agree": 2, "disagree": 0}, "on_each_pair's_order": {"agree": 0, "disagree": 0, "too_close_to_tell": 1}, "mean_difference": -0.11, "mean_absolute_difference_as_percent_of_the_mean_size": 10.0, "mean_absolute_difference_in_changes_between_members_as_percent_of_their_mean_size": null}, "one-shot HSE06 against r²SCAN+rVV10": {"on_each_member's_sign": {"agree": 2, "disagree": 0}, "on_each_pair's_order": {"agree": 0, "disagree": 0, "too_close_to_tell": 1}, "mean_difference": -0.047, "mean_absolute_difference_as_percent_of_the_mean_size": 4.3, "mean_absolute_difference_in_changes_between_members_as_percent_of_their_mean_size": null}, "HSE06 against r²SCAN+rVV10": {"on_each_member's_sign": {"agree": 2, "disagree": 0}, "on_each_pair's_order": {"agree": 0, "disagree": 0, "too_close_to_tell": 1}, "mean_difference": -0.0445, "mean_absolute_difference_as_percent_of_the_mean_size": 4.0, "mean_absolute_difference_in_changes_between_members_as_percent_of_their_mean_size": null}}}, {"quantity": "the mean surface energy of its two faces, against free O2 at 0 K, in J/m²", "methods_and_checks": ["Single points, in VASP unless another code is named, on r²SCAN+rVV10 structures that the learned potential PET-MAD searched, at 0 K with static nuclei. One-shot HSE06 is HSE06's energy and levels on r²SCAN+rVV10's orbitals, without self-consistency. It hasn't been checked against measurements. A search with twice the effort, from another seed, found a lower form, by over 0.02 J/m², in 3 of 34 films with an ending or moved ions that keep their phase. The largest gain was 0.09 J/m², or 8% of their mean surface energy. The records give the forms so found, but a film with no such start may have missed as much."], "members": [{"member": "1 × (O added as a peroxide) on each face", "note": "A film that we count as having left this phase is 0.03 J/m² lower in r²SCAN+rVV10. The bare film that its change counts from is only metastable, 0.03 J/m² over one that has left the phase, in r²SCAN+rVV10.", "r²SCAN+rVV10": 1.728, "r²SCAN": 1.544, "PBEsol": 1.396, "LDA": 1.478, "one-shot HSE06": 1.518, "HSE06": 1.51}, {"member": "2 × (O added as a peroxide) on each face", "note": "The bare film that its change counts from is only metastable, 0.03 J/m² over one that has left the phase, in r²SCAN+rVV10.", "r²SCAN+rVV10": 2.142, "r²SCAN": 2.012, "PBEsol": 1.724, "LDA": 1.63, "one-shot HSE06": 2.021, "HSE06": 2.006}], "agreement": {"margin": 0.02, "all methods": {"on_each_member's_sign": {"agree": 2, "disagree": 0}, "on_each_pair's_order": {"agree": 1, "disagree": 0}}, "r²SCAN against r²SCAN+rVV10": {"on_each_member's_sign": {"agree": 2, "disagree": 0}, "on_each_pair's_order": {"agree": 1, "disagree": 0}, "mean_difference": -0.157, "mean_absolute_difference_as_percent_of_the_mean_size": 8.1, "mean_absolute_difference_in_changes_between_members_as_percent_of_their_mean_size": 13.0}, "PBEsol against r²SCAN+rVV10": {"on_each_member's_sign": {"agree": 2, "disagree": 0}, "on_each_pair's_order": {"agree": 1, "disagree": 0}, "mean_difference": -0.375, "mean_absolute_difference_as_percent_of_the_mean_size": 19.4, "mean_absolute_difference_in_changes_between_members_as_percent_of_their_mean_size": 20.8}, "LDA against r²SCAN+rVV10": {"on_each_member's_sign": {"agree": 2, "disagree": 0}, "on_each_pair's_order": {"agree": 1, "disagree": 0}, "mean_difference": -0.381, "mean_absolute_difference_as_percent_of_the_mean_size": 19.7, "mean_absolute_difference_in_changes_between_members_as_percent_of_their_mean_size": 63.3}, "one-shot HSE06 against r²SCAN+rVV10": {"on_each_member's_sign": {"agree": 2, "disagree": 0}, "on_each_pair's_order": {"agree": 1, "disagree": 0}, "mean_difference": -0.165, "mean_absolute_difference_as_percent_of_the_mean_size": 8.6, "mean_absolute_difference_in_changes_between_members_as_percent_of_their_mean_size": 21.5}, "HSE06 against r²SCAN+rVV10": {"on_each_member's_sign": {"agree": 2, "disagree": 0}, "on_each_pair's_order": {"agree": 1, "disagree": 0}, "mean_difference": -0.177, "mean_absolute_difference_as_percent_of_the_mean_size": 9.1, "mean_absolute_difference_in_changes_between_members_as_percent_of_their_mean_size": 19.8}}}, {"quantity": "the film's energy over the compound's usual crystal, against free O2 at 0 K, in meV per cation", "methods_and_checks": ["Single points, in VASP unless another code is named, on r²SCAN+rVV10 structures that the learned potential PET-MAD searched, at 0 K with static nuclei. One-shot HSE06 is HSE06's energy and levels on r²SCAN+rVV10's orbitals, without self-consistency. It hasn't been checked against measurements. A search with twice the effort, from another seed, found a lower form, by over 0.02 J/m², in 3 of 34 films with an ending or moved ions that keep their phase. The largest gain was 0.09 J/m², or 8% of their mean surface energy. The records give the forms so found, but a film with no such start may have missed as much."], "members": [{"member": "1 × (O added as a peroxide) on each face", "note": "A film that we count as having left this phase is 0.03 J/m² lower in r²SCAN+rVV10. The bare film that its change counts from is only metastable, 0.03 J/m² over one that has left the phase, in r²SCAN+rVV10.", "r²SCAN+rVV10": 497.5, "r²SCAN": 463.5, "PBEsol": 426.2, "LDA": 435.8, "one-shot HSE06": 468.7, "HSE06": 467.0}, {"member": "2 × (O added as a peroxide) on each face", "note": "The bare film that its change counts from is only metastable, 0.03 J/m² over one that has left the phase, in r²SCAN+rVV10.", "r²SCAN+rVV10": 608.3, "r²SCAN": 588.7, "PBEsol": 513.8, "LDA": 476.4, "one-shot HSE06": 603.6, "HSE06": 599.8}], "agreement": {"margin": 3.0, "all methods": {"on_each_member's_sign": {"agree": 2, "disagree": 0}, "on_each_pair's_order": {"agree": 1, "disagree": 0}}, "r²SCAN against r²SCAN+rVV10": {"on_each_member's_sign": {"agree": 2, "disagree": 0}, "on_each_pair's_order": {"agree": 1, "disagree": 0}, "mean_difference": -26.8, "mean_absolute_difference_as_percent_of_the_mean_size": 4.8, "mean_absolute_difference_in_changes_between_members_as_percent_of_their_mean_size": 13.0}, "PBEsol against r²SCAN+rVV10": {"on_each_member's_sign": {"agree": 2, "disagree": 0}, "on_each_pair's_order": {"agree": 1, "disagree": 0}, "mean_difference": -82.9, "mean_absolute_difference_as_percent_of_the_mean_size": 15.0, "mean_absolute_difference_in_changes_between_members_as_percent_of_their_mean_size": 20.9}, "LDA against r²SCAN+rVV10": {"on_each_member's_sign": {"agree": 2, "disagree": 0}, "on_each_pair's_order": {"agree": 1, "disagree": 0}, "mean_difference": -96.8, "mean_absolute_difference_as_percent_of_the_mean_size": 17.5, "mean_absolute_difference_in_changes_between_members_as_percent_of_their_mean_size": 63.4}, "one-shot HSE06 against r²SCAN+rVV10": {"on_each_member's_sign": {"agree": 2, "disagree": 0}, "on_each_pair's_order": {"agree": 1, "disagree": 0}, "mean_difference": -16.7, "mean_absolute_difference_as_percent_of_the_mean_size": 3.0, "mean_absolute_difference_in_changes_between_members_as_percent_of_their_mean_size": 21.8}, "HSE06 against r²SCAN+rVV10": {"on_each_member's_sign": {"agree": 2, "disagree": 0}, "on_each_pair's_order": {"agree": 1, "disagree": 0}, "mean_difference": -19.5, "mean_absolute_difference_as_percent_of_the_mean_size": 3.5, "mean_absolute_difference_in_changes_between_members_as_percent_of_their_mean_size": 19.9}}}, {"quantity": "the energy of the change from the bare film, against free O2 at 0 K, in eV for each (O added as a peroxide)", "methods_and_checks": ["Single points, in VASP unless another code is named, on r²SCAN+rVV10 structures that the learned potential PET-MAD searched, at 0 K with static nuclei. One-shot HSE06 is HSE06's energy and levels on r²SCAN+rVV10's orbitals, without self-consistency. It hasn't been checked against measurements. A search with twice the effort, from another seed, found a lower form, by over 0.02 J/m², in 3 of 34 films with an ending or moved ions that keep their phase. The largest gain was 0.09 J/m², or 8% of their mean surface energy. The records give the forms so found, but a film with no such start may have missed as much."], "members": [{"member": "1 × (O added as a peroxide) on each face", "note": "A film that we count as having left this phase is 0.03 J/m² lower in r²SCAN+rVV10. The bare film that its change counts from is only metastable, 0.03 J/m² over one that has left the phase, in r²SCAN+rVV10.", "r²SCAN+rVV10": -0.061, "r²SCAN": 0.064, "PBEsol": -0.097, "LDA": -0.417, "one-shot HSE06": 0.234, "HSE06": 0.22}, {"member": "2 × (O added as a peroxide) on each face", "note": "The bare film that its change counts from is only metastable, 0.03 J/m² over one that has left the phase, in r²SCAN+rVV10.", "r²SCAN+rVV10": 0.302, "r²SCAN": 0.407, "PBEsol": 0.215, "LDA": -0.086, "one-shot HSE06": 0.521, "HSE06": 0.508}], "agreement": {"margin": 0.03, "all methods": {"on_each_member's_sign": {"agree": 0, "disagree": 2}, "on_each_pair's_order": {"agree": 1, "disagree": 0}}, "r²SCAN against r²SCAN+rVV10": {"on_each_member's_sign": {"agree": 1, "disagree": 1}, "on_each_pair's_order": {"agree": 1, "disagree": 0}, "mean_difference": 0.115, "mean_absolute_difference_as_percent_of_the_mean_size": 63.4, "mean_absolute_difference_in_changes_between_members_as_percent_of_their_mean_size": 5.5}, "PBEsol against r²SCAN+rVV10": {"on_each_member's_sign": {"agree": 2, "disagree": 0}, "on_each_pair's_order": {"agree": 1, "disagree": 0}, "mean_difference": -0.0615, "mean_absolute_difference_as_percent_of_the_mean_size": 33.9, "mean_absolute_difference_in_changes_between_members_as_percent_of_their_mean_size": 14.0}, "LDA against r²SCAN+rVV10": {"on_each_member's_sign": {"agree": 1, "disagree": 1}, "on_each_pair's_order": {"agree": 1, "disagree": 0}, "mean_difference": -0.372, "mean_absolute_difference_as_percent_of_the_mean_size": 205.0, "mean_absolute_difference_in_changes_between_members_as_percent_of_their_mean_size": 8.8}, "one-shot HSE06 against r²SCAN+rVV10": {"on_each_member's_sign": {"agree": 1, "disagree": 1}, "on_each_pair's_order": {"agree": 1, "disagree": 0}, "mean_difference": 0.257, "mean_absolute_difference_as_percent_of_the_mean_size": 141.6, "mean_absolute_difference_in_changes_between_members_as_percent_of_their_mean_size": 20.9}, "HSE06 against r²SCAN+rVV10": {"on_each_member's_sign": {"agree": 1, "disagree": 1}, "on_each_pair's_order": {"agree": 1, "disagree": 0}, "mean_difference": 0.244, "mean_absolute_difference_as_percent_of_the_mean_size": 134.2, "mean_absolute_difference_in_changes_between_members_as_percent_of_their_mean_size": 20.7}}}]}